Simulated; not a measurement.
{"series": "XPS shifts: single H atoms in oxygen vacancies in amorphous Ga–Zn oxide (Ga:Zn = 1:1)", "what_changes": "the site", "about": "These values are gathered from the members' own records, and the series may have further members that aren't given here. A pair of members is compared in the methods that have both. The methods disagree on it if two put it in opposite orders, each by more than any stated margin, and it's otherwise too close to tell if one is within that margin. Signs are counted likewise. A percentage is null where the mean size is within the margin. Agreement between methods doesn't show that they're right.", "quantities": [{"quantity": "the change from the perfect film in the mean initial-state shift of the O within 4 Å of the defect at charge −1 (with two electrons trapped on metals), in eV", "methods_and_checks": ["Plane-wave PAW DFT in VASP 6.6.1, with the potentials In_d, Ga_d_GW, Zn, O and H, at 450 eV, in a periodic amorphous cell of about 72 metal atoms, made self-consistent at the one k-point (¼, ¼, ¼). Each run begins with a rough one in PBEsol, which in a charged cell gives a BRMIX warning, as it starts from neutral atoms. Every run is a single point at a structure that r²SCAN relaxed in our DFT code, in a cell that a learned potential had quenched. A defect's structure is a minimum from a search about one site. It needn't be the lowest there, nor its charge the stable one. The cell has one defect for about 100 O, and a uniform background cancels any charge. Its O are matched to the perfect film's by the least movement, which also names any vacant site, and a distance from the defect is from the nearest of that site and its H. r²SCAN and LAK are meta-GGAs, and HSE06 is a screened hybrid. A shift is a core electron's binding energy, as XPS sees it, less its element's mean in the perfect cell. An initial-state shift has no hole, and is that of the depth of r²SCAN's 1s level, for the metals too. A shift with the hole comes from the cost in total energy of taking an electron from one atom's O 1s, In 3d, Ga 2p or Zn 2p shell and out of the cell, while the valence electrons relax, without spin, and the atoms and the other core electrons are held. That cost less the 1s level's depth is set against its mean over eight O, or two atoms of that metal, drawn at random from the perfect cell, and the difference is added to the initial-state shift. A defect's cell is aligned with the perfect one on the levels of the half of the atoms that lie furthest from the defect. The atoms described are any hydroxyl's O, the nearest metal to any H on metal and, where electrons are trapped, the nearby metal or pair of metals whose spheres gain most s electrons in r²SCAN. Beside an H, those must also match the metals that hold the electrons in our DFT code. If that leaves no O or no metal, the most changed one is added, which is that within 4 Å whose 1s level the defect moves most, up or down. In, Ga and Zn count as bonded to O within 2.65, 2.35 and 2.5 Å, and to H within 2.45, 2.2 and 2.25, and H to O within 1.3. An initial-state shift can have the wrong sign beside a defect: in our first 450 or so defects, r²SCAN's hole added 0.4 to 1.0 eV at a hydroxyl, and took 0.3 to 1.0 eV from a metal with trapped electrons, 0.2 ± 0.1 from a hydride's metal and 0.1 ± 0.2 from an O beside a vacancy. Beside a charged defect that was alone, with no free carriers, the shifts would be roughly 0.2 eV higher for each positive charge and lower for each negative one, which can be 100% of them, and that isn't added. The few drawn atoms leave the zero of the shifts with a hole unsure by about 0.04 eV, or 8% of a shift of 0.5 eV. In five defects' cells, a cutoff of 600 eV or four k-points moved r²SCAN's shifts by at most 0.01 eV, or 2% of their mean size. Between gases, such shifts were within about 5% of those of PySCF with all electrons, though each metal had only two or three gases. No larger cell was tried, and no second code has repeated a film. Against hydroxyls' measured O 1s shifts in eight crystalline hydroxides and oxyhydroxides, r²SCAN's were 14% (0.16 eV) off on average, mostly too small, which passes our bar of 25%. LAK's and HSE06's were 12% off. In amorphous InGaZnO₄, ZnGa₂O₄ and ZnAl₂O₄, seven separations of O 1s from a metal's line, less the same in that metal's own oxide, were 92% (0.23 eV) off in r²SCAN, which misses that bar, though the sources themselves scatter by 0.1 to 0.3 eV. The shifts of metal–metal bonds in GaSe and InSe had the right sign and were 33% too small, but are too few for a test. No shift at a vacancy or a hydride was checked."], "members": [{"member": "cell 1, site 110", "note": "Its form is of a sort that in HSE06 is almost never as stable as charge +1, except in Ga-rich films with no In.", "r²SCAN": -0.01}, {"member": "cell 1, site 138", "note": "Its form lies over another that a wider search found at its site. Its form is of a sort that in HSE06 is almost never as stable as charge +1, except in Ga-rich films with no In.", "r²SCAN": -0.18}, {"member": "cell 1, site 151", "note": "Its form lies over another that a wider search found at its site. Its form is of a sort that in HSE06 is almost never as stable as charge +1, except in Ga-rich films with no In.", "r²SCAN": -0.17}, {"member": "cell 1, site 151, from a later search", "note": "Its form is of a sort that in HSE06 is almost never as stable as charge +1, except in Ga-rich films with no In.", "r²SCAN": -0.07}, {"member": "cell 2, site 102", "note": "Its form is of a sort that in HSE06 is almost never as stable as charge +1, except in Ga-rich films with no In.", "r²SCAN": -0.21}, {"member": "cell 2, site 115", "note": "Its form lies over another that a wider search found at its site. Its form is of a sort that in HSE06 is almost never as stable as charge +1, except in Ga-rich films with no In.", "r²SCAN": -0.18}, {"member": "cell 2, site 115, from a later search", "note": "Its form is of a sort that in HSE06 is almost never as stable as charge +1, except in Ga-rich films with no In.", "r²SCAN": -0.2}, {"member": "cell 2, site 98", "note": "Its form lies over another that a wider search found at its site. Its form is of a sort that in HSE06 is almost never as stable as charge +1, except in Ga-rich films with no In.", "r²SCAN": -0.13}, {"member": "cell 2, site 98, from a later search", "note": "Its form is shallow in r²SCAN, and may ionise in a larger cell. Its form lies over another that a wider search found at its site. Its form is of a sort that in HSE06 is almost never as stable as charge +1, except in Ga-rich films with no In.", "r²SCAN": -0.09}, {"member": "cell 3, site 128", "note": "Its form lies over another that a wider search found at its site. Its form is of a sort that in HSE06 is almost never as stable as charge +1, except in Ga-rich films with no In.", "r²SCAN": -0.25}, {"member": "cell 3, site 78", "note": "Its form is shallow in r²SCAN, and may ionise in a larger cell. Its form is of a sort that in HSE06 is almost never as stable as charge +1, except in Ga-rich films with no In.", "r²SCAN": 0.17}, {"member": "cell 3, site 89", "note": "Its form leaves a lasting rearrangement of the film. Its form lies over another that a wider search found at its site. Its form is of a sort that in HSE06 is almost never as stable as charge +1, except in Ga-rich films with no In.", "r²SCAN": 0.1}, {"member": "cell 4, site 106", "note": "Its form is of a sort that in HSE06 is almost never as stable as charge +1, except in Ga-rich films with no In.", "r²SCAN": -0.2}, {"member": "cell 4, site 148", "note": "Its form is of a sort that in HSE06 is almost never as stable as charge +1, except in Ga-rich films with no In.", "r²SCAN": -0.01}, {"member": "cell 4, site 72", "note": "Its form leaves a lasting rearrangement of the film. Its form is of a sort that in HSE06 is almost never as stable as charge +1, except in Ga-rich films with no In.", "r²SCAN": -0.05}, {"member": "cell 5, site 101", "note": "Its form is of a sort that in HSE06 is almost never as stable as charge +1, except in Ga-rich films with no In.", "r²SCAN": -0.13}, {"member": "cell 5, site 148", "note": "Its form is of a sort that in HSE06 is almost never as stable as charge +1, except in Ga-rich films with no In.", "r²SCAN": -0.08}, {"member": "cell 5, site 79", "note": "Its form is of a sort that in HSE06 is almost never as stable as charge +1, except in Ga-rich films with no In.", "r²SCAN": -0.16}, {"member": "cell 6, site 107", "note": "Its form leaves a lasting rearrangement of the film. Its form is of a sort that in HSE06 is almost never as stable as charge +1, except in Ga-rich films with no In.", "r²SCAN": -0.02}, {"member": "cell 6, site 135", "note": "Its form is shallow in r²SCAN, and may ionise in a larger cell. Its form lies over another that a wider search found at its site. Its form is of a sort that in HSE06 is almost never as stable as charge +1, except in Ga-rich films with no In.", "r²SCAN": -0.16}, {"member": "cell 6, site 89", "note": "Its form is of a sort that in HSE06 is almost never as stable as charge +1, except in Ga-rich films with no In.", "r²SCAN": -0.16}, {"member": "cell 7, site 116", "note": "Its form is of a sort that in HSE06 is almost never as stable as charge +1, except in Ga-rich films with no In.", "r²SCAN": -0.08}, {"member": "cell 7, site 82", "note": "Its form is of a sort that in HSE06 is almost never as stable as charge +1, except in Ga-rich films with no In.", "r²SCAN": -0.16}, {"member": "cell 7, site 87", "note": "Its form is of a sort that in HSE06 is almost never as stable as charge +1, except in Ga-rich films with no In.", "r²SCAN": -0.21}, {"member": "cell 8, site 138", "note": "Its form is of a sort that in HSE06 is almost never as stable as charge +1, except in Ga-rich films with no In.", "r²SCAN": -0.1}, {"member": "cell 8, site 152", "note": "Its form is of a sort that in HSE06 is almost never as stable as charge +1, except in Ga-rich films with no In.", "r²SCAN": -0.15}, {"member": "cell 8, site 98", "note": "Its form is of a sort that in HSE06 is almost never as stable as charge +1, except in Ga-rich films with no In. Its form relaxes to another structure in HSE06.", "r²SCAN": -0.07}]}, {"quantity": "the change from the perfect film in the number of the cell's O with an initial-state shift of over +0.8 eV at charge −1 (with two electrons trapped on metals)", "methods_and_checks": ["Plane-wave PAW DFT in VASP 6.6.1, with the potentials In_d, Ga_d_GW, Zn, O and H, at 450 eV, in a periodic amorphous cell of about 72 metal atoms, made self-consistent at the one k-point (¼, ¼, ¼). Each run begins with a rough one in PBEsol, which in a charged cell gives a BRMIX warning, as it starts from neutral atoms. Every run is a single point at a structure that r²SCAN relaxed in our DFT code, in a cell that a learned potential had quenched. A defect's structure is a minimum from a search about one site. It needn't be the lowest there, nor its charge the stable one. The cell has one defect for about 100 O, and a uniform background cancels any charge. Its O are matched to the perfect film's by the least movement, which also names any vacant site, and a distance from the defect is from the nearest of that site and its H. r²SCAN and LAK are meta-GGAs, and HSE06 is a screened hybrid. A shift is a core electron's binding energy, as XPS sees it, less its element's mean in the perfect cell. An initial-state shift has no hole, and is that of the depth of r²SCAN's 1s level, for the metals too. A shift with the hole comes from the cost in total energy of taking an electron from one atom's O 1s, In 3d, Ga 2p or Zn 2p shell and out of the cell, while the valence electrons relax, without spin, and the atoms and the other core electrons are held. That cost less the 1s level's depth is set against its mean over eight O, or two atoms of that metal, drawn at random from the perfect cell, and the difference is added to the initial-state shift. A defect's cell is aligned with the perfect one on the levels of the half of the atoms that lie furthest from the defect. The atoms described are any hydroxyl's O, the nearest metal to any H on metal and, where electrons are trapped, the nearby metal or pair of metals whose spheres gain most s electrons in r²SCAN. Beside an H, those must also match the metals that hold the electrons in our DFT code. If that leaves no O or no metal, the most changed one is added, which is that within 4 Å whose 1s level the defect moves most, up or down. In, Ga and Zn count as bonded to O within 2.65, 2.35 and 2.5 Å, and to H within 2.45, 2.2 and 2.25, and H to O within 1.3. An initial-state shift can have the wrong sign beside a defect: in our first 450 or so defects, r²SCAN's hole added 0.4 to 1.0 eV at a hydroxyl, and took 0.3 to 1.0 eV from a metal with trapped electrons, 0.2 ± 0.1 from a hydride's metal and 0.1 ± 0.2 from an O beside a vacancy. Beside a charged defect that was alone, with no free carriers, the shifts would be roughly 0.2 eV higher for each positive charge and lower for each negative one, which can be 100% of them, and that isn't added. The few drawn atoms leave the zero of the shifts with a hole unsure by about 0.04 eV, or 8% of a shift of 0.5 eV. In five defects' cells, a cutoff of 600 eV or four k-points moved r²SCAN's shifts by at most 0.01 eV, or 2% of their mean size. Between gases, such shifts were within about 5% of those of PySCF with all electrons, though each metal had only two or three gases. No larger cell was tried, and no second code has repeated a film. Against hydroxyls' measured O 1s shifts in eight crystalline hydroxides and oxyhydroxides, r²SCAN's were 14% (0.16 eV) off on average, mostly too small, which passes our bar of 25%. LAK's and HSE06's were 12% off. In amorphous InGaZnO₄, ZnGa₂O₄ and ZnAl₂O₄, seven separations of O 1s from a metal's line, less the same in that metal's own oxide, were 92% (0.23 eV) off in r²SCAN, which misses that bar, though the sources themselves scatter by 0.1 to 0.3 eV. The shifts of metal–metal bonds in GaSe and InSe had the right sign and were 33% too small, but are too few for a test. No shift at a vacancy or a hydride was checked."], "members": [{"member": "cell 1, site 110", "note": "Its form is of a sort that in HSE06 is almost never as stable as charge +1, except in Ga-rich films with no In.", "r²SCAN": -1.0}, {"member": "cell 1, site 138", "note": "Its form lies over another that a wider search found at its site. Its form is of a sort that in HSE06 is almost never as stable as charge +1, except in Ga-rich films with no In.", "r²SCAN": -1.0}, {"member": "cell 1, site 151", "note": "Its form lies over another that a wider search found at its site. Its form is of a sort that in HSE06 is almost never as stable as charge +1, except in Ga-rich films with no In.", "r²SCAN": -1.0}, {"member": "cell 1, site 151, from a later search", "note": "Its form is of a sort that in HSE06 is almost never as stable as charge +1, except in Ga-rich films with no In.", "r²SCAN": -1.0}, {"member": "cell 2, site 102", "note": "Its form is of a sort that in HSE06 is almost never as stable as charge +1, except in Ga-rich films with no In.", "r²SCAN": -1.0}, {"member": "cell 2, site 115", "note": "Its form lies over another that a wider search found at its site. Its form is of a sort that in HSE06 is almost never as stable as charge +1, except in Ga-rich films with no In.", "r²SCAN": -2.0}, {"member": "cell 2, site 115, from a later search", "note": "Its form is of a sort that in HSE06 is almost never as stable as charge +1, except in Ga-rich films with no In.", "r²SCAN": -1.0}, {"member": "cell 2, site 98", "note": "Its form lies over another that a wider search found at its site. Its form is of a sort that in HSE06 is almost never as stable as charge +1, except in Ga-rich films with no In.", "r²SCAN": -1.0}, {"member": "cell 2, site 98, from a later search", "note": "Its form is shallow in r²SCAN, and may ionise in a larger cell. Its form lies over another that a wider search found at its site. Its form is of a sort that in HSE06 is almost never as stable as charge +1, except in Ga-rich films with no In.", "r²SCAN": -1.0}, {"member": "cell 3, site 128", "note": "Its form lies over another that a wider search found at its site. Its form is of a sort that in HSE06 is almost never as stable as charge +1, except in Ga-rich films with no In.", "r²SCAN": -2.0}, {"member": "cell 3, site 78", "note": "Its form is shallow in r²SCAN, and may ionise in a larger cell. Its form is of a sort that in HSE06 is almost never as stable as charge +1, except in Ga-rich films with no In.", "r²SCAN": -3.0}, {"member": "cell 3, site 89", "note": "Its form leaves a lasting rearrangement of the film. Its form lies over another that a wider search found at its site. Its form is of a sort that in HSE06 is almost never as stable as charge +1, except in Ga-rich films with no In.", "r²SCAN": -2.0}, {"member": "cell 4, site 106", "note": "Its form is of a sort that in HSE06 is almost never as stable as charge +1, except in Ga-rich films with no In.", "r²SCAN": 0.0}, {"member": "cell 4, site 148", "note": "Its form is of a sort that in HSE06 is almost never as stable as charge +1, except in Ga-rich films with no In.", "r²SCAN": -1.0}, {"member": "cell 4, site 72", "note": "Its form leaves a lasting rearrangement of the film. Its form is of a sort that in HSE06 is almost never as stable as charge +1, except in Ga-rich films with no In.", "r²SCAN": 0.0}, {"member": "cell 5, site 101", "note": "Its form is of a sort that in HSE06 is almost never as stable as charge +1, except in Ga-rich films with no In.", "r²SCAN": 0.0}, {"member": "cell 5, site 148", "note": "Its form is of a sort that in HSE06 is almost never as stable as charge +1, except in Ga-rich films with no In.", "r²SCAN": 1.0}, {"member": "cell 5, site 79", "note": "Its form is of a sort that in HSE06 is almost never as stable as charge +1, except in Ga-rich films with no In.", "r²SCAN": 0.0}, {"member": "cell 6, site 107", "note": "Its form leaves a lasting rearrangement of the film. Its form is of a sort that in HSE06 is almost never as stable as charge +1, except in Ga-rich films with no In.", "r²SCAN": 0.0}, {"member": "cell 6, site 135", "note": "Its form is shallow in r²SCAN, and may ionise in a larger cell. Its form lies over another that a wider search found at its site. Its form is of a sort that in HSE06 is almost never as stable as charge +1, except in Ga-rich films with no In.", "r²SCAN": 0.0}, {"member": "cell 6, site 89", "note": "Its form is of a sort that in HSE06 is almost never as stable as charge +1, except in Ga-rich films with no In.", "r²SCAN": 0.0}, {"member": "cell 7, site 116", "note": "Its form is of a sort that in HSE06 is almost never as stable as charge +1, except in Ga-rich films with no In.", "r²SCAN": 0.0}, {"member": "cell 7, site 82", "note": "Its form is of a sort that in HSE06 is almost never as stable as charge +1, except in Ga-rich films with no In.", "r²SCAN": 0.0}, {"member": "cell 7, site 87", "note": "Its form is of a sort that in HSE06 is almost never as stable as charge +1, except in Ga-rich films with no In.", "r²SCAN": 0.0}, {"member": "cell 8, site 138", "note": "Its form is of a sort that in HSE06 is almost never as stable as charge +1, except in Ga-rich films with no In.", "r²SCAN": -1.0}, {"member": "cell 8, site 152", "note": "Its form is of a sort that in HSE06 is almost never as stable as charge +1, except in Ga-rich films with no In.", "r²SCAN": -1.0}, {"member": "cell 8, site 98", "note": "Its form is of a sort that in HSE06 is almost never as stable as charge +1, except in Ga-rich films with no In. Its form relaxes to another structure in HSE06.", "r²SCAN": -1.0}]}, {"quantity": "the change from the perfect film in the mean initial-state shift of the O within 4 Å of the defect at charge +1, in eV", "methods_and_checks": ["Plane-wave PAW DFT in VASP 6.6.1, with the potentials In_d, Ga_d_GW, Zn, O and H, at 450 eV, in a periodic amorphous cell of about 72 metal atoms, made self-consistent at the one k-point (¼, ¼, ¼). Each run begins with a rough one in PBEsol, which in a charged cell gives a BRMIX warning, as it starts from neutral atoms. Every run is a single point at a structure that r²SCAN relaxed in our DFT code, in a cell that a learned potential had quenched. A defect's structure is a minimum from a search about one site. It needn't be the lowest there, nor its charge the stable one. The cell has one defect for about 100 O, and a uniform background cancels any charge. Its O are matched to the perfect film's by the least movement, which also names any vacant site, and a distance from the defect is from the nearest of that site and its H. r²SCAN and LAK are meta-GGAs, and HSE06 is a screened hybrid. A shift is a core electron's binding energy, as XPS sees it, less its element's mean in the perfect cell. An initial-state shift has no hole, and is that of the depth of r²SCAN's 1s level, for the metals too. A shift with the hole comes from the cost in total energy of taking an electron from one atom's O 1s, In 3d, Ga 2p or Zn 2p shell and out of the cell, while the valence electrons relax, without spin, and the atoms and the other core electrons are held. That cost less the 1s level's depth is set against its mean over eight O, or two atoms of that metal, drawn at random from the perfect cell, and the difference is added to the initial-state shift. A defect's cell is aligned with the perfect one on the levels of the half of the atoms that lie furthest from the defect. The atoms described are any hydroxyl's O, the nearest metal to any H on metal and, where electrons are trapped, the nearby metal or pair of metals whose spheres gain most s electrons in r²SCAN. Beside an H, those must also match the metals that hold the electrons in our DFT code. If that leaves no O or no metal, the most changed one is added, which is that within 4 Å whose 1s level the defect moves most, up or down. In, Ga and Zn count as bonded to O within 2.65, 2.35 and 2.5 Å, and to H within 2.45, 2.2 and 2.25, and H to O within 1.3. An initial-state shift can have the wrong sign beside a defect: in our first 450 or so defects, r²SCAN's hole added 0.4 to 1.0 eV at a hydroxyl, and took 0.3 to 1.0 eV from a metal with trapped electrons, 0.2 ± 0.1 from a hydride's metal and 0.1 ± 0.2 from an O beside a vacancy. Beside a charged defect that was alone, with no free carriers, the shifts would be roughly 0.2 eV higher for each positive charge and lower for each negative one, which can be 100% of them, and that isn't added. The few drawn atoms leave the zero of the shifts with a hole unsure by about 0.04 eV, or 8% of a shift of 0.5 eV. In five defects' cells, a cutoff of 600 eV or four k-points moved r²SCAN's shifts by at most 0.01 eV, or 2% of their mean size. Between gases, such shifts were within about 5% of those of PySCF with all electrons, though each metal had only two or three gases. No larger cell was tried, and no second code has repeated a film. Against hydroxyls' measured O 1s shifts in eight crystalline hydroxides and oxyhydroxides, r²SCAN's were 14% (0.16 eV) off on average, mostly too small, which passes our bar of 25%. LAK's and HSE06's were 12% off. In amorphous InGaZnO₄, ZnGa₂O₄ and ZnAl₂O₄, seven separations of O 1s from a metal's line, less the same in that metal's own oxide, were 92% (0.23 eV) off in r²SCAN, which misses that bar, though the sources themselves scatter by 0.1 to 0.3 eV. The shifts of metal–metal bonds in GaSe and InSe had the right sign and were 33% too small, but are too few for a test. No shift at a vacancy or a hydride was checked."], "members": [{"member": "cell 1, site 110", "note": "Its form leaves a lasting rearrangement of the film.", "r²SCAN": 0.34}, {"member": "cell 1, site 138", "note": "Its form leaves a lasting rearrangement of the film.", "r²SCAN": 0.04}, {"member": "cell 1, site 151", "r²SCAN": 0.07}, {"member": "cell 2, site 102", "r²SCAN": -0.01}, {"member": "cell 2, site 115", "r²SCAN": 0.03}, {"member": "cell 2, site 98", "r²SCAN": 0.04}, {"member": "cell 3, site 128", "r²SCAN": 0.06}, {"member": "cell 3, site 78", "r²SCAN": 0.29}, {"member": "cell 3, site 89", "r²SCAN": 0.08}, {"member": "cell 4, site 106", "r²SCAN": 0.01}, {"member": "cell 4, site 148", "r²SCAN": 0.15}, {"member": "cell 4, site 72", "r²SCAN": -0.01}, {"member": "cell 5, site 101", "r²SCAN": 0.13}, {"member": "cell 5, site 148", "r²SCAN": 0.19}, {"member": "cell 5, site 79", "r²SCAN": 0.02}, {"member": "cell 6, site 107", "r²SCAN": 0.12}, {"member": "cell 6, site 135", "r²SCAN": 0.23}, {"member": "cell 6, site 89", "r²SCAN": 0.06}, {"member": "cell 7, site 116", "r²SCAN": 0.06}, {"member": "cell 7, site 82", "r²SCAN": 0.25}, {"member": "cell 7, site 87", "note": "Its form leaves a lasting rearrangement of the film.", "r²SCAN": 0.03}, {"member": "cell 8, site 138", "r²SCAN": 0.12}, {"member": "cell 8, site 152", "r²SCAN": 0.28}, {"member": "cell 8, site 98", "r²SCAN": 0.13}]}, {"quantity": "the change from the perfect film in the number of the cell's O with an initial-state shift of over +0.8 eV at charge +1", "methods_and_checks": ["Plane-wave PAW DFT in VASP 6.6.1, with the potentials In_d, Ga_d_GW, Zn, O and H, at 450 eV, in a periodic amorphous cell of about 72 metal atoms, made self-consistent at the one k-point (¼, ¼, ¼). Each run begins with a rough one in PBEsol, which in a charged cell gives a BRMIX warning, as it starts from neutral atoms. Every run is a single point at a structure that r²SCAN relaxed in our DFT code, in a cell that a learned potential had quenched. A defect's structure is a minimum from a search about one site. It needn't be the lowest there, nor its charge the stable one. The cell has one defect for about 100 O, and a uniform background cancels any charge. Its O are matched to the perfect film's by the least movement, which also names any vacant site, and a distance from the defect is from the nearest of that site and its H. r²SCAN and LAK are meta-GGAs, and HSE06 is a screened hybrid. A shift is a core electron's binding energy, as XPS sees it, less its element's mean in the perfect cell. An initial-state shift has no hole, and is that of the depth of r²SCAN's 1s level, for the metals too. A shift with the hole comes from the cost in total energy of taking an electron from one atom's O 1s, In 3d, Ga 2p or Zn 2p shell and out of the cell, while the valence electrons relax, without spin, and the atoms and the other core electrons are held. That cost less the 1s level's depth is set against its mean over eight O, or two atoms of that metal, drawn at random from the perfect cell, and the difference is added to the initial-state shift. A defect's cell is aligned with the perfect one on the levels of the half of the atoms that lie furthest from the defect. The atoms described are any hydroxyl's O, the nearest metal to any H on metal and, where electrons are trapped, the nearby metal or pair of metals whose spheres gain most s electrons in r²SCAN. Beside an H, those must also match the metals that hold the electrons in our DFT code. If that leaves no O or no metal, the most changed one is added, which is that within 4 Å whose 1s level the defect moves most, up or down. In, Ga and Zn count as bonded to O within 2.65, 2.35 and 2.5 Å, and to H within 2.45, 2.2 and 2.25, and H to O within 1.3. An initial-state shift can have the wrong sign beside a defect: in our first 450 or so defects, r²SCAN's hole added 0.4 to 1.0 eV at a hydroxyl, and took 0.3 to 1.0 eV from a metal with trapped electrons, 0.2 ± 0.1 from a hydride's metal and 0.1 ± 0.2 from an O beside a vacancy. Beside a charged defect that was alone, with no free carriers, the shifts would be roughly 0.2 eV higher for each positive charge and lower for each negative one, which can be 100% of them, and that isn't added. The few drawn atoms leave the zero of the shifts with a hole unsure by about 0.04 eV, or 8% of a shift of 0.5 eV. In five defects' cells, a cutoff of 600 eV or four k-points moved r²SCAN's shifts by at most 0.01 eV, or 2% of their mean size. Between gases, such shifts were within about 5% of those of PySCF with all electrons, though each metal had only two or three gases. No larger cell was tried, and no second code has repeated a film. Against hydroxyls' measured O 1s shifts in eight crystalline hydroxides and oxyhydroxides, r²SCAN's were 14% (0.16 eV) off on average, mostly too small, which passes our bar of 25%. LAK's and HSE06's were 12% off. In amorphous InGaZnO₄, ZnGa₂O₄ and ZnAl₂O₄, seven separations of O 1s from a metal's line, less the same in that metal's own oxide, were 92% (0.23 eV) off in r²SCAN, which misses that bar, though the sources themselves scatter by 0.1 to 0.3 eV. The shifts of metal–metal bonds in GaSe and InSe had the right sign and were 33% too small, but are too few for a test. No shift at a vacancy or a hydride was checked."], "members": [{"member": "cell 1, site 110", "note": "Its form leaves a lasting rearrangement of the film.", "r²SCAN": 0.0}, {"member": "cell 1, site 138", "note": "Its form leaves a lasting rearrangement of the film.", "r²SCAN": 0.0}, {"member": "cell 1, site 151", "r²SCAN": 1.0}, {"member": "cell 2, site 102", "r²SCAN": -1.0}, {"member": "cell 2, site 115", "r²SCAN": 0.0}, {"member": "cell 2, site 98", "r²SCAN": -1.0}, {"member": "cell 3, site 128", "r²SCAN": -1.0}, {"member": "cell 3, site 78", "r²SCAN": 2.0}, {"member": "cell 3, site 89", "r²SCAN": -1.0}, {"member": "cell 4, site 106", "r²SCAN": 0.0}, {"member": "cell 4, site 148", "r²SCAN": 1.0}, {"member": "cell 4, site 72", "r²SCAN": 1.0}, {"member": "cell 5, site 101", "r²SCAN": 2.0}, {"member": "cell 5, site 148", "r²SCAN": 2.0}, {"member": "cell 5, site 79", "r²SCAN": 0.0}, {"member": "cell 6, site 107", "r²SCAN": 1.0}, {"member": "cell 6, site 135", "r²SCAN": 1.0}, {"member": "cell 6, site 89", "r²SCAN": 1.0}, {"member": "cell 7, site 116", "r²SCAN": 1.0}, {"member": "cell 7, site 82", "r²SCAN": 0.0}, {"member": "cell 7, site 87", "note": "Its form leaves a lasting rearrangement of the film.", "r²SCAN": 0.0}, {"member": "cell 8, site 138", "r²SCAN": 0.0}, {"member": "cell 8, site 152", "r²SCAN": 2.0}, {"member": "cell 8, site 98", "r²SCAN": 0.0}]}, {"quantity": "the Ga 2p shift of a metal with a share of the trapped electrons at charge −1 (with two electrons trapped on metals), with the hole, in eV", "methods_and_checks": ["Plane-wave PAW DFT in VASP 6.6.1, with the potentials In_d, Ga_d_GW, Zn, O and H, at 450 eV, in a periodic amorphous cell of about 72 metal atoms, made self-consistent at the one k-point (¼, ¼, ¼). Each run begins with a rough one in PBEsol, which in a charged cell gives a BRMIX warning, as it starts from neutral atoms. Every run is a single point at a structure that r²SCAN relaxed in our DFT code, in a cell that a learned potential had quenched. A defect's structure is a minimum from a search about one site. It needn't be the lowest there, nor its charge the stable one. The cell has one defect for about 100 O, and a uniform background cancels any charge. Its O are matched to the perfect film's by the least movement, which also names any vacant site, and a distance from the defect is from the nearest of that site and its H. r²SCAN and LAK are meta-GGAs, and HSE06 is a screened hybrid. A shift is a core electron's binding energy, as XPS sees it, less its element's mean in the perfect cell. An initial-state shift has no hole, and is that of the depth of r²SCAN's 1s level, for the metals too. A shift with the hole comes from the cost in total energy of taking an electron from one atom's O 1s, In 3d, Ga 2p or Zn 2p shell and out of the cell, while the valence electrons relax, without spin, and the atoms and the other core electrons are held. That cost less the 1s level's depth is set against its mean over eight O, or two atoms of that metal, drawn at random from the perfect cell, and the difference is added to the initial-state shift. A defect's cell is aligned with the perfect one on the levels of the half of the atoms that lie furthest from the defect. The atoms described are any hydroxyl's O, the nearest metal to any H on metal and, where electrons are trapped, the nearby metal or pair of metals whose spheres gain most s electrons in r²SCAN. Beside an H, those must also match the metals that hold the electrons in our DFT code. If that leaves no O or no metal, the most changed one is added, which is that within 4 Å whose 1s level the defect moves most, up or down. In, Ga and Zn count as bonded to O within 2.65, 2.35 and 2.5 Å, and to H within 2.45, 2.2 and 2.25, and H to O within 1.3. An initial-state shift can have the wrong sign beside a defect: in our first 450 or so defects, r²SCAN's hole added 0.4 to 1.0 eV at a hydroxyl, and took 0.3 to 1.0 eV from a metal with trapped electrons, 0.2 ± 0.1 from a hydride's metal and 0.1 ± 0.2 from an O beside a vacancy. Beside a charged defect that was alone, with no free carriers, the shifts would be roughly 0.2 eV higher for each positive charge and lower for each negative one, which can be 100% of them, and that isn't added. The few drawn atoms leave the zero of the shifts with a hole unsure by about 0.04 eV, or 8% of a shift of 0.5 eV. In five defects' cells, a cutoff of 600 eV or four k-points moved r²SCAN's shifts by at most 0.01 eV, or 2% of their mean size. Between gases, such shifts were within about 5% of those of PySCF with all electrons, though each metal had only two or three gases. No larger cell was tried, and no second code has repeated a film. Against hydroxyls' measured O 1s shifts in eight crystalline hydroxides and oxyhydroxides, r²SCAN's were 14% (0.16 eV) off on average, mostly too small, which passes our bar of 25%. LAK's and HSE06's were 12% off. In amorphous InGaZnO₄, ZnGa₂O₄ and ZnAl₂O₄, seven separations of O 1s from a metal's line, less the same in that metal's own oxide, were 92% (0.23 eV) off in r²SCAN, which misses that bar, though the sources themselves scatter by 0.1 to 0.3 eV. The shifts of metal–metal bonds in GaSe and InSe had the right sign and were 33% too small, but are too few for a test. No shift at a vacancy or a hydride was checked."], "members": [{"member": "cell 1, site 110, Ga 12 (3 O)", "note": "Its form is of a sort that in HSE06 is almost never as stable as charge +1, except in Ga-rich films with no In.", "r²SCAN": -0.54, "LAK": -0.53, "HSE06": -0.56}, {"member": "cell 1, site 138, Ga 13 (3 O)", "note": "Its form lies over another that a wider search found at its site. Its form is of a sort that in HSE06 is almost never as stable as charge +1, except in Ga-rich films with no In.", "r²SCAN": -1.13, "LAK": -1.18, "HSE06": -1.2}, {"member": "cell 1, site 151, Ga 29 (3 O)", "note": "Its form lies over another that a wider search found at its site. Its form is of a sort that in HSE06 is almost never as stable as charge +1, except in Ga-rich films with no In.", "r²SCAN": -0.37, "LAK": -0.39, "HSE06": -0.38}, {"member": "cell 1, site 151, from a later search, Ga 15 (3 O)", "note": "Its form is of a sort that in HSE06 is almost never as stable as charge +1, except in Ga-rich films with no In.", "r²SCAN": -0.71, "LAK": -0.74, "HSE06": -0.75}, {"member": "cell 1, site 151, from a later search, Ga 29 (3 O)", "note": "Its form is of a sort that in HSE06 is almost never as stable as charge +1, except in Ga-rich films with no In.", "r²SCAN": -0.47, "LAK": -0.5, "HSE06": -0.49}, {"member": "cell 2, site 102, Ga 1 (3 O)", "note": "Its form is of a sort that in HSE06 is almost never as stable as charge +1, except in Ga-rich films with no In.", "r²SCAN": -0.34, "LAK": -0.39, "HSE06": -0.37}, {"member": "cell 2, site 102, Ga 23 (3 O)", "note": "Its form is of a sort that in HSE06 is almost never as stable as charge +1, except in Ga-rich films with no In.", "r²SCAN": -0.42, "LAK": -0.47, "HSE06": -0.46}, {"member": "cell 2, site 115, Ga 17 (3 O)", "note": "Its form lies over another that a wider search found at its site. Its form is of a sort that in HSE06 is almost never as stable as charge +1, except in Ga-rich films with no In.", "r²SCAN": -0.65, "LAK": -0.71, "HSE06": -0.69}, {"member": "cell 2, site 115, Ga 34 (3 O)", "note": "Its form lies over another that a wider search found at its site. Its form is of a sort that in HSE06 is almost never as stable as charge +1, except in Ga-rich films with no In.", "r²SCAN": -0.75, "LAK": -0.79, "HSE06": -0.8}, {"member": "cell 2, site 115, from a later search, Ga 17 (3 O)", "note": "Its form is of a sort that in HSE06 is almost never as stable as charge +1, except in Ga-rich films with no In.", "r²SCAN": -0.61, "LAK": -0.66, "HSE06": -0.65}, {"member": "cell 2, site 98, Ga 35 (3 O)", "note": "Its form lies over another that a wider search found at its site. Its form is of a sort that in HSE06 is almost never as stable as charge +1, except in Ga-rich films with no In.", "r²SCAN": -0.95, "LAK": -1.0, "HSE06": -1.04}, {"member": "cell 3, site 128, Ga 15 (3 O)", "note": "Its form lies over another that a wider search found at its site. Its form is of a sort that in HSE06 is almost never as stable as charge +1, except in Ga-rich films with no In.", "r²SCAN": -0.93, "LAK": -0.99, "HSE06": -1.01}, {"member": "cell 4, site 106, Ga 24 (3 O)", "note": "Its form is of a sort that in HSE06 is almost never as stable as charge +1, except in Ga-rich films with no In.", "r²SCAN": -0.97, "LAK": -1.02, "HSE06": -1.08}, {"member": "cell 4, site 148, Ga 10 (2 O and 1 H)", "note": "Its form is of a sort that in HSE06 is almost never as stable as charge +1, except in Ga-rich films with no In.", "r²SCAN": -0.25, "LAK": -0.27, "HSE06": -0.26}, {"member": "cell 4, site 148, Ga 21 (3 O)", "note": "Its form is of a sort that in HSE06 is almost never as stable as charge +1, except in Ga-rich films with no In.", "r²SCAN": -0.34, "LAK": -0.35, "HSE06": -0.37}, {"member": "cell 4, site 72, Ga 19 (3 O)", "note": "Its form leaves a lasting rearrangement of the film. Its form is of a sort that in HSE06 is almost never as stable as charge +1, except in Ga-rich films with no In.", "r²SCAN": -0.63, "LAK": -0.67, "HSE06": -0.71}, {"member": "cell 5, site 101, Ga 26 (3 O and 1 H)", "note": "Its form is of a sort that in HSE06 is almost never as stable as charge +1, except in Ga-rich films with no In.", "r²SCAN": -0.54, "LAK": -0.54, "HSE06": -0.58}, {"member": "cell 5, site 148, Ga 31 (2 O and 1 H)", "note": "Its form is of a sort that in HSE06 is almost never as stable as charge +1, except in Ga-rich films with no In.", "r²SCAN": -0.3, "LAK": -0.3, "HSE06": -0.31}, {"member": "cell 5, site 148, Ga 4 (3 O)", "note": "Its form is of a sort that in HSE06 is almost never as stable as charge +1, except in Ga-rich films with no In.", "r²SCAN": 0.01, "LAK": 0.06, "HSE06": 0.03}, {"member": "cell 6, site 107, Ga 17 (2 O and 1 H)", "note": "Its form leaves a lasting rearrangement of the film. Its form is of a sort that in HSE06 is almost never as stable as charge +1, except in Ga-rich films with no In.", "r²SCAN": -0.51, "LAK": -0.57, "HSE06": -0.53}, {"member": "cell 6, site 107, Ga 4 (3 O)", "note": "Its form leaves a lasting rearrangement of the film. Its form is of a sort that in HSE06 is almost never as stable as charge +1, except in Ga-rich films with no In.", "r²SCAN": -0.61, "LAK": -0.65, "HSE06": -0.66}, {"member": "cell 6, site 89, Ga 13 (3 O)", "note": "Its form is of a sort that in HSE06 is almost never as stable as charge +1, except in Ga-rich films with no In.", "r²SCAN": -0.2, "LAK": -0.17, "HSE06": -0.21}, {"member": "cell 7, site 116, Ga 8 (2 O and 1 H)", "note": "Its form is of a sort that in HSE06 is almost never as stable as charge +1, except in Ga-rich films with no In.", "r²SCAN": -0.22, "LAK": -0.22, "HSE06": -0.24}, {"member": "cell 7, site 116, Ga 9 (3 O)", "note": "Its form is of a sort that in HSE06 is almost never as stable as charge +1, except in Ga-rich films with no In.", "r²SCAN": -0.28, "LAK": -0.27, "HSE06": -0.29}, {"member": "cell 7, site 82, Ga 2 (3 O)", "note": "Its form is of a sort that in HSE06 is almost never as stable as charge +1, except in Ga-rich films with no In.", "r²SCAN": -0.38, "LAK": -0.36, "HSE06": -0.42}, {"member": "cell 7, site 87, Ga 22 (2 O and 1 H)", "note": "Its form is of a sort that in HSE06 is almost never as stable as charge +1, except in Ga-rich films with no In.", "r²SCAN": -0.23, "LAK": -0.23, "HSE06": -0.25}, {"member": "cell 8, site 138, Ga 0 (3 O)", "note": "Its form is of a sort that in HSE06 is almost never as stable as charge +1, except in Ga-rich films with no In.", "r²SCAN": -0.87, "LAK": -0.85, "HSE06": -0.95}, {"member": "cell 8, site 152, Ga 28 (2 O and 1 H)", "note": "Its form is of a sort that in HSE06 is almost never as stable as charge +1, except in Ga-rich films with no In.", "r²SCAN": -0.54, "LAK": -0.55, "HSE06": -0.58}], "agreement": {"margin": 0.05, "all methods": {"on_each_member's_sign": {"agree": 27, "disagree": 0, "too_close_to_tell": 1}, "on_each_pair's_order": {"agree": 334, "disagree": 0, "too_close_to_tell": 44}}, "LAK against r²SCAN": {"on_each_member's_sign": {"agree": 27, "disagree": 0, "too_close_to_tell": 1}, "on_each_pair's_order": {"agree": 335, "disagree": 0, "too_close_to_tell": 43}, "mean_difference": -0.0207, "mean_absolute_difference_as_percent_of_the_mean_size": 5.8, "mean_absolute_difference_in_changes_between_members_as_percent_of_their_mean_size": 11.2}, "HSE06 against r²SCAN": {"on_each_member's_sign": {"agree": 27, "disagree": 0, "too_close_to_tell": 1}, "on_each_pair's_order": {"agree": 338, "disagree": 0, "too_close_to_tell": 40}, "mean_difference": -0.0386, "mean_absolute_difference_as_percent_of_the_mean_size": 7.6, "mean_absolute_difference_in_changes_between_members_as_percent_of_their_mean_size": 10.4}}}, {"quantity": "the O 1s shift of the most changed O within 4 Å at charge +1, with the hole, in eV", "methods_and_checks": ["Plane-wave PAW DFT in VASP 6.6.1, with the potentials In_d, Ga_d_GW, Zn, O and H, at 450 eV, in a periodic amorphous cell of about 72 metal atoms, made self-consistent at the one k-point (¼, ¼, ¼). Each run begins with a rough one in PBEsol, which in a charged cell gives a BRMIX warning, as it starts from neutral atoms. Every run is a single point at a structure that r²SCAN relaxed in our DFT code, in a cell that a learned potential had quenched. A defect's structure is a minimum from a search about one site. It needn't be the lowest there, nor its charge the stable one. The cell has one defect for about 100 O, and a uniform background cancels any charge. Its O are matched to the perfect film's by the least movement, which also names any vacant site, and a distance from the defect is from the nearest of that site and its H. r²SCAN and LAK are meta-GGAs, and HSE06 is a screened hybrid. A shift is a core electron's binding energy, as XPS sees it, less its element's mean in the perfect cell. An initial-state shift has no hole, and is that of the depth of r²SCAN's 1s level, for the metals too. A shift with the hole comes from the cost in total energy of taking an electron from one atom's O 1s, In 3d, Ga 2p or Zn 2p shell and out of the cell, while the valence electrons relax, without spin, and the atoms and the other core electrons are held. That cost less the 1s level's depth is set against its mean over eight O, or two atoms of that metal, drawn at random from the perfect cell, and the difference is added to the initial-state shift. A defect's cell is aligned with the perfect one on the levels of the half of the atoms that lie furthest from the defect. The atoms described are any hydroxyl's O, the nearest metal to any H on metal and, where electrons are trapped, the nearby metal or pair of metals whose spheres gain most s electrons in r²SCAN. Beside an H, those must also match the metals that hold the electrons in our DFT code. If that leaves no O or no metal, the most changed one is added, which is that within 4 Å whose 1s level the defect moves most, up or down. In, Ga and Zn count as bonded to O within 2.65, 2.35 and 2.5 Å, and to H within 2.45, 2.2 and 2.25, and H to O within 1.3. An initial-state shift can have the wrong sign beside a defect: in our first 450 or so defects, r²SCAN's hole added 0.4 to 1.0 eV at a hydroxyl, and took 0.3 to 1.0 eV from a metal with trapped electrons, 0.2 ± 0.1 from a hydride's metal and 0.1 ± 0.2 from an O beside a vacancy. Beside a charged defect that was alone, with no free carriers, the shifts would be roughly 0.2 eV higher for each positive charge and lower for each negative one, which can be 100% of them, and that isn't added. The few drawn atoms leave the zero of the shifts with a hole unsure by about 0.04 eV, or 8% of a shift of 0.5 eV. In five defects' cells, a cutoff of 600 eV or four k-points moved r²SCAN's shifts by at most 0.01 eV, or 2% of their mean size. Between gases, such shifts were within about 5% of those of PySCF with all electrons, though each metal had only two or three gases. No larger cell was tried, and no second code has repeated a film. Against hydroxyls' measured O 1s shifts in eight crystalline hydroxides and oxyhydroxides, r²SCAN's were 14% (0.16 eV) off on average, mostly too small, which passes our bar of 25%. LAK's and HSE06's were 12% off. In amorphous InGaZnO₄, ZnGa₂O₄ and ZnAl₂O₄, seven separations of O 1s from a metal's line, less the same in that metal's own oxide, were 92% (0.23 eV) off in r²SCAN, which misses that bar, though the sources themselves scatter by 0.1 to 0.3 eV. The shifts of metal–metal bonds in GaSe and InSe had the right sign and were 33% too small, but are too few for a test. No shift at a vacancy or a hydride was checked."], "members": [{"member": "cell 1, site 110, O 149 (Ga2Zn2)", "note": "Its form leaves a lasting rearrangement of the film.", "r²SCAN": 0.8, "LAK": 0.8, "HSE06": 0.84}, {"member": "cell 1, site 138, O 126 (Ga3Zn)", "note": "Its form leaves a lasting rearrangement of the film.", "r²SCAN": 0.37, "LAK": 0.36, "HSE06": 0.39}, {"member": "cell 1, site 151, O 77 (GaZn2)", "r²SCAN": 0.2, "LAK": 0.21, "HSE06": 0.19}, {"member": "cell 2, site 102, O 142 (Ga2Zn)", "r²SCAN": 0.06, "LAK": 0.08, "HSE06": 0.07}, {"member": "cell 2, site 115, O 135 (Ga3)", "r²SCAN": 0.29, "LAK": 0.31, "HSE06": 0.33}, {"member": "cell 2, site 98, O 85 (Ga2Zn2)", "r²SCAN": 0.32, "LAK": 0.32, "HSE06": 0.33}, {"member": "cell 3, site 128, O 130 (Ga3)", "r²SCAN": 0.54, "LAK": 0.56, "HSE06": 0.59}, {"member": "cell 3, site 78, O 94 (GaZn2)", "r²SCAN": -0.54, "LAK": -0.55, "HSE06": -0.57}, {"member": "cell 3, site 89, O 141 (Ga2Zn)", "r²SCAN": 0.17, "LAK": 0.2, "HSE06": 0.19}, {"member": "cell 4, site 106, O 83 (Ga3)", "r²SCAN": 0.58, "LAK": 0.59, "HSE06": 0.62}, {"member": "cell 4, site 148, O 154 (Ga2Zn)", "r²SCAN": 0.25, "LAK": 0.28, "HSE06": 0.29}, {"member": "cell 4, site 72, O 128 (GaZn2)", "r²SCAN": -0.34, "LAK": -0.33, "HSE06": -0.36}, {"member": "cell 5, site 101, O 119 (Ga2Zn)", "r²SCAN": 0.29, "LAK": 0.3, "HSE06": 0.32}, {"member": "cell 5, site 148, O 151 (Ga2Zn2)", "r²SCAN": 0.89, "LAK": 0.9, "HSE06": 0.93}, {"member": "cell 5, site 79, O 93 (Ga2Zn2)", "r²SCAN": 0.36, "LAK": 0.36, "HSE06": 0.38}, {"member": "cell 6, site 107, O 84 (Ga2Zn)", "r²SCAN": 0.07, "LAK": 0.08, "HSE06": 0.08}, {"member": "cell 6, site 135, O 116 (Ga2Zn)", "r²SCAN": 0.04, "LAK": 0.05, "HSE06": 0.07}, {"member": "cell 6, site 89, O 100 (Ga2Zn)", "r²SCAN": 0.56, "LAK": 0.56, "HSE06": 0.57}, {"member": "cell 7, site 116, O 102 (Ga2Zn)", "r²SCAN": 0.42, "LAK": 0.41, "HSE06": 0.45}, {"member": "cell 7, site 82, O 150 (Ga2Zn2)", "r²SCAN": 0.2, "LAK": 0.2, "HSE06": 0.23}, {"member": "cell 7, site 87, O 119 (Ga3)", "note": "Its form leaves a lasting rearrangement of the film.", "r²SCAN": 0.61, "LAK": 0.65, "HSE06": 0.65}, {"member": "cell 8, site 138, O 157 (GaZn2)", "r²SCAN": 0.19, "LAK": 0.19, "HSE06": 0.2}, {"member": "cell 8, site 152, O 99 (Ga2Zn)", "r²SCAN": 0.62, "LAK": 0.64, "HSE06": 0.64}, {"member": "cell 8, site 98, O 128 (Ga2Zn2)", "r²SCAN": -0.07, "LAK": -0.1, "HSE06": -0.08}], "agreement": {"margin": 0.05, "all methods": {"on_each_member's_sign": {"agree": 23, "disagree": 0, "too_close_to_tell": 1}, "on_each_pair's_order": {"agree": 244, "disagree": 0, "too_close_to_tell": 32}}, "LAK against r²SCAN": {"on_each_member's_sign": {"agree": 23, "disagree": 0, "too_close_to_tell": 1}, "on_each_pair's_order": {"agree": 245, "disagree": 0, "too_close_to_tell": 31}, "mean_difference": 0.00792, "mean_absolute_difference_as_percent_of_the_mean_size": 3.5, "mean_absolute_difference_in_changes_between_members_as_percent_of_their_mean_size": 4.6}, "HSE06 against r²SCAN": {"on_each_member's_sign": {"agree": 23, "disagree": 0, "too_close_to_tell": 1}, "on_each_pair's_order": {"agree": 246, "disagree": 0, "too_close_to_tell": 30}, "mean_difference": 0.0196, "mean_absolute_difference_as_percent_of_the_mean_size": 6.9, "mean_absolute_difference_in_changes_between_members_as_percent_of_their_mean_size": 6.3}}}, {"quantity": "the O 1s shift of the most changed O within 4 Å at charge −1 (with two electrons trapped on metals), with the hole, in eV", "methods_and_checks": ["Plane-wave PAW DFT in VASP 6.6.1, with the potentials In_d, Ga_d_GW, Zn, O and H, at 450 eV, in a periodic amorphous cell of about 72 metal atoms, made self-consistent at the one k-point (¼, ¼, ¼). Each run begins with a rough one in PBEsol, which in a charged cell gives a BRMIX warning, as it starts from neutral atoms. Every run is a single point at a structure that r²SCAN relaxed in our DFT code, in a cell that a learned potential had quenched. A defect's structure is a minimum from a search about one site. It needn't be the lowest there, nor its charge the stable one. The cell has one defect for about 100 O, and a uniform background cancels any charge. Its O are matched to the perfect film's by the least movement, which also names any vacant site, and a distance from the defect is from the nearest of that site and its H. r²SCAN and LAK are meta-GGAs, and HSE06 is a screened hybrid. A shift is a core electron's binding energy, as XPS sees it, less its element's mean in the perfect cell. An initial-state shift has no hole, and is that of the depth of r²SCAN's 1s level, for the metals too. A shift with the hole comes from the cost in total energy of taking an electron from one atom's O 1s, In 3d, Ga 2p or Zn 2p shell and out of the cell, while the valence electrons relax, without spin, and the atoms and the other core electrons are held. That cost less the 1s level's depth is set against its mean over eight O, or two atoms of that metal, drawn at random from the perfect cell, and the difference is added to the initial-state shift. A defect's cell is aligned with the perfect one on the levels of the half of the atoms that lie furthest from the defect. The atoms described are any hydroxyl's O, the nearest metal to any H on metal and, where electrons are trapped, the nearby metal or pair of metals whose spheres gain most s electrons in r²SCAN. Beside an H, those must also match the metals that hold the electrons in our DFT code. If that leaves no O or no metal, the most changed one is added, which is that within 4 Å whose 1s level the defect moves most, up or down. In, Ga and Zn count as bonded to O within 2.65, 2.35 and 2.5 Å, and to H within 2.45, 2.2 and 2.25, and H to O within 1.3. An initial-state shift can have the wrong sign beside a defect: in our first 450 or so defects, r²SCAN's hole added 0.4 to 1.0 eV at a hydroxyl, and took 0.3 to 1.0 eV from a metal with trapped electrons, 0.2 ± 0.1 from a hydride's metal and 0.1 ± 0.2 from an O beside a vacancy. Beside a charged defect that was alone, with no free carriers, the shifts would be roughly 0.2 eV higher for each positive charge and lower for each negative one, which can be 100% of them, and that isn't added. The few drawn atoms leave the zero of the shifts with a hole unsure by about 0.04 eV, or 8% of a shift of 0.5 eV. In five defects' cells, a cutoff of 600 eV or four k-points moved r²SCAN's shifts by at most 0.01 eV, or 2% of their mean size. Between gases, such shifts were within about 5% of those of PySCF with all electrons, though each metal had only two or three gases. No larger cell was tried, and no second code has repeated a film. Against hydroxyls' measured O 1s shifts in eight crystalline hydroxides and oxyhydroxides, r²SCAN's were 14% (0.16 eV) off on average, mostly too small, which passes our bar of 25%. LAK's and HSE06's were 12% off. In amorphous InGaZnO₄, ZnGa₂O₄ and ZnAl₂O₄, seven separations of O 1s from a metal's line, less the same in that metal's own oxide, were 92% (0.23 eV) off in r²SCAN, which misses that bar, though the sources themselves scatter by 0.1 to 0.3 eV. The shifts of metal–metal bonds in GaSe and InSe had the right sign and were 33% too small, but are too few for a test. No shift at a vacancy or a hydride was checked."], "members": [{"member": "cell 1, site 110, O 97 (GaZn3)", "note": "Its form is of a sort that in HSE06 is almost never as stable as charge +1, except in Ga-rich films with no In.", "r²SCAN": 0.35, "LAK": 0.35, "HSE06": 0.34}, {"member": "cell 1, site 138, O 136 (Ga2)", "note": "Its form lies over another that a wider search found at its site. Its form is of a sort that in HSE06 is almost never as stable as charge +1, except in Ga-rich films with no In.", "r²SCAN": -1.22, "LAK": -1.24, "HSE06": -1.26}, {"member": "cell 1, site 151, O 113 (Ga3)", "note": "Its form lies over another that a wider search found at its site. Its form is of a sort that in HSE06 is almost never as stable as charge +1, except in Ga-rich films with no In.", "r²SCAN": -0.68, "LAK": -0.7, "HSE06": -0.7}, {"member": "cell 1, site 151, from a later search, O 106 (Zn4)", "note": "Its form is of a sort that in HSE06 is almost never as stable as charge +1, except in Ga-rich films with no In.", "r²SCAN": -0.71, "LAK": -0.77, "HSE06": -0.77}, {"member": "cell 2, site 102, O 139 (Ga3)", "note": "Its form is of a sort that in HSE06 is almost never as stable as charge +1, except in Ga-rich films with no In.", "r²SCAN": -0.17, "LAK": -0.18, "HSE06": -0.14}, {"member": "cell 2, site 115, O 121 (Ga2Zn)", "note": "Its form lies over another that a wider search found at its site. Its form is of a sort that in HSE06 is almost never as stable as charge +1, except in Ga-rich films with no In.", "r²SCAN": -0.34, "LAK": -0.36, "HSE06": -0.33}, {"member": "cell 2, site 115, from a later search, O 119 (Ga2Zn)", "note": "Its form is of a sort that in HSE06 is almost never as stable as charge +1, except in Ga-rich films with no In.", "r²SCAN": 0.0, "LAK": 0.01, "HSE06": 0.01}, {"member": "cell 2, site 98, O 112 (Ga2Zn)", "note": "Its form lies over another that a wider search found at its site. Its form is of a sort that in HSE06 is almost never as stable as charge +1, except in Ga-rich films with no In.", "r²SCAN": -1.19, "LAK": -1.23, "HSE06": -1.22}, {"member": "cell 2, site 98, from a later search, O 141 (GaZn2)", "note": "Its form is shallow in r²SCAN, and may ionise in a larger cell. Its form lies over another that a wider search found at its site. Its form is of a sort that in HSE06 is almost never as stable as charge +1, except in Ga-rich films with no In.", "r²SCAN": -0.62, "LAK": -0.65, "HSE06": -0.67}, {"member": "cell 3, site 128, O 150 (GaZn2)", "note": "Its form lies over another that a wider search found at its site. Its form is of a sort that in HSE06 is almost never as stable as charge +1, except in Ga-rich films with no In.", "r²SCAN": -0.47, "LAK": -0.47, "HSE06": -0.49}, {"member": "cell 3, site 78, O 114 (Ga2Zn2)", "note": "Its form is shallow in r²SCAN, and may ionise in a larger cell. Its form is of a sort that in HSE06 is almost never as stable as charge +1, except in Ga-rich films with no In.", "r²SCAN": -0.18, "LAK": -0.22, "HSE06": -0.2}, {"member": "cell 3, site 89, O 141 (Ga2Zn)", "note": "Its form leaves a lasting rearrangement of the film. Its form lies over another that a wider search found at its site. Its form is of a sort that in HSE06 is almost never as stable as charge +1, except in Ga-rich films with no In.", "r²SCAN": 0.29, "LAK": 0.33, "HSE06": 0.32}, {"member": "cell 4, site 106, O 103 (Ga2Zn2)", "note": "Its form is of a sort that in HSE06 is almost never as stable as charge +1, except in Ga-rich films with no In.", "r²SCAN": 0.26, "LAK": 0.26, "HSE06": 0.3}, {"member": "cell 4, site 148, O 88 (Ga2Zn)", "note": "Its form is of a sort that in HSE06 is almost never as stable as charge +1, except in Ga-rich films with no In.", "r²SCAN": -0.13, "LAK": -0.12, "HSE06": -0.12}, {"member": "cell 4, site 72, O 130 (GaZn2)", "note": "Its form leaves a lasting rearrangement of the film. Its form is of a sort that in HSE06 is almost never as stable as charge +1, except in Ga-rich films with no In.", "r²SCAN": -0.64, "LAK": -0.63, "HSE06": -0.67}, {"member": "cell 5, site 101, O 156 (Ga3)", "note": "Its form is of a sort that in HSE06 is almost never as stable as charge +1, except in Ga-rich films with no In.", "r²SCAN": -0.13, "LAK": -0.14, "HSE06": -0.14}, {"member": "cell 5, site 148, O 99 (Ga2Zn)", "note": "Its form is of a sort that in HSE06 is almost never as stable as charge +1, except in Ga-rich films with no In.", "r²SCAN": -0.01, "LAK": -0.01, "HSE06": -0.01}, {"member": "cell 5, site 79, O 144 (Ga2Zn)", "note": "Its form is of a sort that in HSE06 is almost never as stable as charge +1, except in Ga-rich films with no In.", "r²SCAN": -0.24, "LAK": -0.28, "HSE06": -0.25}, {"member": "cell 6, site 107, O 80 (Ga2Zn)", "note": "Its form leaves a lasting rearrangement of the film. Its form is of a sort that in HSE06 is almost never as stable as charge +1, except in Ga-rich films with no In.", "r²SCAN": -0.18, "LAK": -0.21, "HSE06": -0.18}, {"member": "cell 6, site 135, O 95 (Ga2Zn)", "note": "Its form is shallow in r²SCAN, and may ionise in a larger cell. Its form lies over another that a wider search found at its site. Its form is of a sort that in HSE06 is almost never as stable as charge +1, except in Ga-rich films with no In.", "r²SCAN": -0.38, "LAK": -0.38, "HSE06": -0.39}, {"member": "cell 6, site 89, O 135 (GaZn2)", "note": "Its form is of a sort that in HSE06 is almost never as stable as charge +1, except in Ga-rich films with no In.", "r²SCAN": -0.3, "LAK": -0.31, "HSE06": -0.32}, {"member": "cell 7, site 116, O 76 (GaZn2)", "note": "Its form is of a sort that in HSE06 is almost never as stable as charge +1, except in Ga-rich films with no In.", "r²SCAN": -0.23, "LAK": -0.24, "HSE06": -0.24}, {"member": "cell 7, site 82, O 88 (Ga2Zn)", "note": "Its form is of a sort that in HSE06 is almost never as stable as charge +1, except in Ga-rich films with no In.", "r²SCAN": -0.19, "LAK": -0.18, "HSE06": -0.2}, {"member": "cell 7, site 87, O 132 (Ga2Zn)", "note": "Its form is of a sort that in HSE06 is almost never as stable as charge +1, except in Ga-rich films with no In.", "r²SCAN": -0.75, "LAK": -0.77, "HSE06": -0.76}, {"member": "cell 8, site 138, O 120 (GaZn2)", "note": "Its form is of a sort that in HSE06 is almost never as stable as charge +1, except in Ga-rich films with no In.", "r²SCAN": -0.82, "LAK": -0.83, "HSE06": -0.88}, {"member": "cell 8, site 152, O 126 (GaZn2)", "note": "Its form is of a sort that in HSE06 is almost never as stable as charge +1, except in Ga-rich films with no In.", "r²SCAN": -0.55, "LAK": -0.56, "HSE06": -0.57}, {"member": "cell 8, site 98, O 83 (Ga2Zn2)", "note": "Its form is of a sort that in HSE06 is almost never as stable as charge +1, except in Ga-rich films with no In. Its form relaxes to another structure in HSE06.", "r²SCAN": -0.56, "LAK": -0.62, "HSE06": -0.61}], "agreement": {"margin": 0.05, "all methods": {"on_each_member's_sign": {"agree": 25, "disagree": 0, "too_close_to_tell": 2}, "on_each_pair's_order": {"agree": 315, "disagree": 0, "too_close_to_tell": 36}}, "LAK against r²SCAN": {"on_each_member's_sign": {"agree": 25, "disagree": 0, "too_close_to_tell": 2}, "on_each_pair's_order": {"agree": 317, "disagree": 0, "too_close_to_tell": 34}, "mean_difference": -0.0133, "mean_absolute_difference_as_percent_of_the_mean_size": 4.5, "mean_absolute_difference_in_changes_between_members_as_percent_of_their_mean_size": 5.6}, "HSE06 against r²SCAN": {"on_each_member's_sign": {"agree": 25, "disagree": 0, "too_close_to_tell": 2}, "on_each_pair's_order": {"agree": 319, "disagree": 0, "too_close_to_tell": 32}, "mean_difference": -0.0133, "mean_absolute_difference_as_percent_of_the_mean_size": 5.3, "mean_absolute_difference_in_changes_between_members_as_percent_of_their_mean_size": 6.4}}}, {"quantity": "the Zn 2p shift of a metal with a share of the trapped electrons at charge −1 (with two electrons trapped on metals), with the hole, in eV", "methods_and_checks": ["Plane-wave PAW DFT in VASP 6.6.1, with the potentials In_d, Ga_d_GW, Zn, O and H, at 450 eV, in a periodic amorphous cell of about 72 metal atoms, made self-consistent at the one k-point (¼, ¼, ¼). Each run begins with a rough one in PBEsol, which in a charged cell gives a BRMIX warning, as it starts from neutral atoms. Every run is a single point at a structure that r²SCAN relaxed in our DFT code, in a cell that a learned potential had quenched. A defect's structure is a minimum from a search about one site. It needn't be the lowest there, nor its charge the stable one. The cell has one defect for about 100 O, and a uniform background cancels any charge. Its O are matched to the perfect film's by the least movement, which also names any vacant site, and a distance from the defect is from the nearest of that site and its H. r²SCAN and LAK are meta-GGAs, and HSE06 is a screened hybrid. A shift is a core electron's binding energy, as XPS sees it, less its element's mean in the perfect cell. An initial-state shift has no hole, and is that of the depth of r²SCAN's 1s level, for the metals too. A shift with the hole comes from the cost in total energy of taking an electron from one atom's O 1s, In 3d, Ga 2p or Zn 2p shell and out of the cell, while the valence electrons relax, without spin, and the atoms and the other core electrons are held. That cost less the 1s level's depth is set against its mean over eight O, or two atoms of that metal, drawn at random from the perfect cell, and the difference is added to the initial-state shift. A defect's cell is aligned with the perfect one on the levels of the half of the atoms that lie furthest from the defect. The atoms described are any hydroxyl's O, the nearest metal to any H on metal and, where electrons are trapped, the nearby metal or pair of metals whose spheres gain most s electrons in r²SCAN. Beside an H, those must also match the metals that hold the electrons in our DFT code. If that leaves no O or no metal, the most changed one is added, which is that within 4 Å whose 1s level the defect moves most, up or down. In, Ga and Zn count as bonded to O within 2.65, 2.35 and 2.5 Å, and to H within 2.45, 2.2 and 2.25, and H to O within 1.3. An initial-state shift can have the wrong sign beside a defect: in our first 450 or so defects, r²SCAN's hole added 0.4 to 1.0 eV at a hydroxyl, and took 0.3 to 1.0 eV from a metal with trapped electrons, 0.2 ± 0.1 from a hydride's metal and 0.1 ± 0.2 from an O beside a vacancy. Beside a charged defect that was alone, with no free carriers, the shifts would be roughly 0.2 eV higher for each positive charge and lower for each negative one, which can be 100% of them, and that isn't added. The few drawn atoms leave the zero of the shifts with a hole unsure by about 0.04 eV, or 8% of a shift of 0.5 eV. In five defects' cells, a cutoff of 600 eV or four k-points moved r²SCAN's shifts by at most 0.01 eV, or 2% of their mean size. Between gases, such shifts were within about 5% of those of PySCF with all electrons, though each metal had only two or three gases. No larger cell was tried, and no second code has repeated a film. Against hydroxyls' measured O 1s shifts in eight crystalline hydroxides and oxyhydroxides, r²SCAN's were 14% (0.16 eV) off on average, mostly too small, which passes our bar of 25%. LAK's and HSE06's were 12% off. In amorphous InGaZnO₄, ZnGa₂O₄ and ZnAl₂O₄, seven separations of O 1s from a metal's line, less the same in that metal's own oxide, were 92% (0.23 eV) off in r²SCAN, which misses that bar, though the sources themselves scatter by 0.1 to 0.3 eV. The shifts of metal–metal bonds in GaSe and InSe had the right sign and were 33% too small, but are too few for a test. No shift at a vacancy or a hydride was checked."], "members": [{"member": "cell 1, site 110, Zn 40 (3 O)", "note": "Its form is of a sort that in HSE06 is almost never as stable as charge +1, except in Ga-rich films with no In.", "r²SCAN": 0.31, "LAK": 0.34, "HSE06": 0.29}, {"member": "cell 1, site 138, Zn 65 (2 O)", "note": "Its form lies over another that a wider search found at its site. Its form is of a sort that in HSE06 is almost never as stable as charge +1, except in Ga-rich films with no In.", "r²SCAN": 0.26, "LAK": 0.24, "HSE06": 0.21}, {"member": "cell 1, site 151, Zn 56 (3 O)", "note": "Its form lies over another that a wider search found at its site. Its form is of a sort that in HSE06 is almost never as stable as charge +1, except in Ga-rich films with no In.", "r²SCAN": -0.19, "LAK": -0.24, "HSE06": -0.23}, {"member": "cell 2, site 115, from a later search, Zn 49 (3 O)", "note": "Its form is of a sort that in HSE06 is almost never as stable as charge +1, except in Ga-rich films with no In.", "r²SCAN": -0.12, "LAK": -0.16, "HSE06": -0.15}, {"member": "cell 2, site 98, Zn 42 (3 O)", "note": "Its form lies over another that a wider search found at its site. Its form is of a sort that in HSE06 is almost never as stable as charge +1, except in Ga-rich films with no In.", "r²SCAN": -0.48, "LAK": -0.55, "HSE06": -0.55}, {"member": "cell 2, site 98, from a later search, Zn 44 (3 O)", "note": "Its form is shallow in r²SCAN, and may ionise in a larger cell. Its form lies over another that a wider search found at its site. Its form is of a sort that in HSE06 is almost never as stable as charge +1, except in Ga-rich films with no In.", "r²SCAN": -0.63, "LAK": -0.7, "HSE06": -0.72}, {"member": "cell 2, site 98, from a later search, Zn 60 (3 O)", "note": "Its form is shallow in r²SCAN, and may ionise in a larger cell. Its form lies over another that a wider search found at its site. Its form is of a sort that in HSE06 is almost never as stable as charge +1, except in Ga-rich films with no In.", "r²SCAN": -0.18, "LAK": -0.19, "HSE06": -0.28}, {"member": "cell 3, site 128, Zn 37 (3 O)", "note": "Its form lies over another that a wider search found at its site. Its form is of a sort that in HSE06 is almost never as stable as charge +1, except in Ga-rich films with no In.", "r²SCAN": 0.07, "LAK": 0.04, "HSE06": -0.03}, {"member": "cell 3, site 78, Zn 57 (3 O)", "note": "Its form is shallow in r²SCAN, and may ionise in a larger cell. Its form is of a sort that in HSE06 is almost never as stable as charge +1, except in Ga-rich films with no In.", "r²SCAN": -0.2, "LAK": -0.2, "HSE06": -0.34}, {"member": "cell 3, site 78, Zn 69 (3 O)", "note": "Its form is shallow in r²SCAN, and may ionise in a larger cell. Its form is of a sort that in HSE06 is almost never as stable as charge +1, except in Ga-rich films with no In.", "r²SCAN": -0.21, "LAK": -0.21, "HSE06": -0.33}, {"member": "cell 3, site 89, Zn 60 (2 O)", "note": "Its form leaves a lasting rearrangement of the film. Its form lies over another that a wider search found at its site. Its form is of a sort that in HSE06 is almost never as stable as charge +1, except in Ga-rich films with no In.", "r²SCAN": 0.6, "LAK": 0.59, "HSE06": 0.59}, {"member": "cell 4, site 106, Zn 42 (3 O)", "note": "Its form is of a sort that in HSE06 is almost never as stable as charge +1, except in Ga-rich films with no In.", "r²SCAN": -0.58, "LAK": -0.66, "HSE06": -0.68}, {"member": "cell 4, site 72, Zn 63 (3 O)", "note": "Its form leaves a lasting rearrangement of the film. Its form is of a sort that in HSE06 is almost never as stable as charge +1, except in Ga-rich films with no In.", "r²SCAN": 0.08, "LAK": 0.03, "HSE06": 0.0}, {"member": "cell 5, site 101, Zn 70 (2 O)", "note": "Its form is of a sort that in HSE06 is almost never as stable as charge +1, except in Ga-rich films with no In.", "r²SCAN": 0.38, "LAK": 0.33, "HSE06": 0.31}, {"member": "cell 6, site 135, Zn 38 (3 O)", "note": "Its form is shallow in r²SCAN, and may ionise in a larger cell. Its form lies over another that a wider search found at its site. Its form is of a sort that in HSE06 is almost never as stable as charge +1, except in Ga-rich films with no In.", "r²SCAN": -0.67, "LAK": -0.72, "HSE06": -0.81}, {"member": "cell 6, site 135, Zn 68 (3 O)", "note": "Its form is shallow in r²SCAN, and may ionise in a larger cell. Its form lies over another that a wider search found at its site. Its form is of a sort that in HSE06 is almost never as stable as charge +1, except in Ga-rich films with no In.", "r²SCAN": -0.49, "LAK": -0.51, "HSE06": -0.62}, {"member": "cell 6, site 89, Zn 45 (3 O and 1 H)", "note": "Its form is of a sort that in HSE06 is almost never as stable as charge +1, except in Ga-rich films with no In.", "r²SCAN": -0.02, "LAK": -0.06, "HSE06": -0.09}, {"member": "cell 7, site 82, Zn 47 (3 O)", "note": "Its form is of a sort that in HSE06 is almost never as stable as charge +1, except in Ga-rich films with no In.", "r²SCAN": -0.19, "LAK": -0.23, "HSE06": -0.26}, {"member": "cell 7, site 87, Zn 44 (3 O)", "note": "Its form is of a sort that in HSE06 is almost never as stable as charge +1, except in Ga-rich films with no In.", "r²SCAN": 0.37, "LAK": 0.34, "HSE06": 0.33}, {"member": "cell 8, site 138, Zn 71 (3 O)", "note": "Its form is of a sort that in HSE06 is almost never as stable as charge +1, except in Ga-rich films with no In.", "r²SCAN": 0.07, "LAK": 0.06, "HSE06": 0.03}, {"member": "cell 8, site 152, Zn 66 (3 O)", "note": "Its form is of a sort that in HSE06 is almost never as stable as charge +1, except in Ga-rich films with no In.", "r²SCAN": -0.06, "LAK": -0.09, "HSE06": -0.11}, {"member": "cell 8, site 98, Zn 40 (3 O)", "note": "Its form is of a sort that in HSE06 is almost never as stable as charge +1, except in Ga-rich films with no In. Its form relaxes to another structure in HSE06.", "r²SCAN": -0.16, "LAK": -0.19, "HSE06": -0.23}, {"member": "cell 8, site 98, Zn 41 (2 O)", "note": "Its form is of a sort that in HSE06 is almost never as stable as charge +1, except in Ga-rich films with no In. Its form relaxes to another structure in HSE06.", "r²SCAN": 0.02, "LAK": 0.02, "HSE06": -0.07}], "agreement": {"margin": 0.05, "all methods": {"on_each_member's_sign": {"agree": 18, "disagree": 0, "too_close_to_tell": 5}, "on_each_pair's_order": {"agree": 217, "disagree": 0, "too_close_to_tell": 36}}, "LAK against r²SCAN": {"on_each_member's_sign": {"agree": 19, "disagree": 0, "too_close_to_tell": 4}, "on_each_pair's_order": {"agree": 219, "disagree": 0, "too_close_to_tell": 34}, "mean_difference": -0.0304, "mean_absolute_difference_as_percent_of_the_mean_size": 12.0, "mean_absolute_difference_in_changes_between_members_as_percent_of_their_mean_size": 7.7}, "HSE06 against r²SCAN": {"on_each_member's_sign": {"agree": 18, "disagree": 0, "too_close_to_tell": 5}, "on_each_pair's_order": {"agree": 221, "disagree": 0, "too_close_to_tell": 32}, "mean_difference": -0.0748, "mean_absolute_difference_as_percent_of_the_mean_size": 27.1, "mean_absolute_difference_in_changes_between_members_as_percent_of_their_mean_size": 11.0}}}, {"quantity": "the Zn 2p shift of the nearest metal to an H on metal at charge +1, with the hole, in eV", "methods_and_checks": ["Plane-wave PAW DFT in VASP 6.6.1, with the potentials In_d, Ga_d_GW, Zn, O and H, at 450 eV, in a periodic amorphous cell of about 72 metal atoms, made self-consistent at the one k-point (¼, ¼, ¼). Each run begins with a rough one in PBEsol, which in a charged cell gives a BRMIX warning, as it starts from neutral atoms. Every run is a single point at a structure that r²SCAN relaxed in our DFT code, in a cell that a learned potential had quenched. A defect's structure is a minimum from a search about one site. It needn't be the lowest there, nor its charge the stable one. The cell has one defect for about 100 O, and a uniform background cancels any charge. Its O are matched to the perfect film's by the least movement, which also names any vacant site, and a distance from the defect is from the nearest of that site and its H. r²SCAN and LAK are meta-GGAs, and HSE06 is a screened hybrid. A shift is a core electron's binding energy, as XPS sees it, less its element's mean in the perfect cell. An initial-state shift has no hole, and is that of the depth of r²SCAN's 1s level, for the metals too. A shift with the hole comes from the cost in total energy of taking an electron from one atom's O 1s, In 3d, Ga 2p or Zn 2p shell and out of the cell, while the valence electrons relax, without spin, and the atoms and the other core electrons are held. That cost less the 1s level's depth is set against its mean over eight O, or two atoms of that metal, drawn at random from the perfect cell, and the difference is added to the initial-state shift. A defect's cell is aligned with the perfect one on the levels of the half of the atoms that lie furthest from the defect. The atoms described are any hydroxyl's O, the nearest metal to any H on metal and, where electrons are trapped, the nearby metal or pair of metals whose spheres gain most s electrons in r²SCAN. Beside an H, those must also match the metals that hold the electrons in our DFT code. If that leaves no O or no metal, the most changed one is added, which is that within 4 Å whose 1s level the defect moves most, up or down. In, Ga and Zn count as bonded to O within 2.65, 2.35 and 2.5 Å, and to H within 2.45, 2.2 and 2.25, and H to O within 1.3. An initial-state shift can have the wrong sign beside a defect: in our first 450 or so defects, r²SCAN's hole added 0.4 to 1.0 eV at a hydroxyl, and took 0.3 to 1.0 eV from a metal with trapped electrons, 0.2 ± 0.1 from a hydride's metal and 0.1 ± 0.2 from an O beside a vacancy. Beside a charged defect that was alone, with no free carriers, the shifts would be roughly 0.2 eV higher for each positive charge and lower for each negative one, which can be 100% of them, and that isn't added. The few drawn atoms leave the zero of the shifts with a hole unsure by about 0.04 eV, or 8% of a shift of 0.5 eV. In five defects' cells, a cutoff of 600 eV or four k-points moved r²SCAN's shifts by at most 0.01 eV, or 2% of their mean size. Between gases, such shifts were within about 5% of those of PySCF with all electrons, though each metal had only two or three gases. No larger cell was tried, and no second code has repeated a film. Against hydroxyls' measured O 1s shifts in eight crystalline hydroxides and oxyhydroxides, r²SCAN's were 14% (0.16 eV) off on average, mostly too small, which passes our bar of 25%. LAK's and HSE06's were 12% off. In amorphous InGaZnO₄, ZnGa₂O₄ and ZnAl₂O₄, seven separations of O 1s from a metal's line, less the same in that metal's own oxide, were 92% (0.23 eV) off in r²SCAN, which misses that bar, though the sources themselves scatter by 0.1 to 0.3 eV. The shifts of metal–metal bonds in GaSe and InSe had the right sign and were 33% too small, but are too few for a test. No shift at a vacancy or a hydride was checked."], "members": [{"member": "cell 1, site 110, Zn 52 (3 O and 1 H)", "note": "Its form leaves a lasting rearrangement of the film.", "r²SCAN": 0.11, "LAK": 0.08, "HSE06": 0.11}, {"member": "cell 1, site 138, Zn 63 (3 O and 1 H)", "note": "Its form leaves a lasting rearrangement of the film.", "r²SCAN": 0.29, "LAK": 0.28, "HSE06": 0.29}, {"member": "cell 2, site 115, Zn 49 (3 O and 1 H)", "r²SCAN": -0.01, "LAK": -0.05, "HSE06": 0.0}, {"member": "cell 2, site 98, Zn 60 (3 O and 1 H)", "r²SCAN": 0.03, "LAK": 0.01, "HSE06": 0.05}, {"member": "cell 3, site 128, Zn 66 (2 O and 1 H)", "r²SCAN": 0.64, "LAK": 0.64, "HSE06": 0.61}, {"member": "cell 4, site 106, Zn 38 (4 O and 1 H)", "r²SCAN": 0.56, "LAK": 0.55, "HSE06": 0.54}, {"member": "cell 6, site 135, Zn 46 (3 O and 1 H)", "r²SCAN": 0.68, "LAK": 0.65, "HSE06": 0.68}, {"member": "cell 7, site 82, Zn 47 (3 O and 1 H)", "r²SCAN": 0.2, "LAK": 0.14, "HSE06": 0.19}, {"member": "cell 7, site 87, Zn 44 (3 O and 1 H)", "note": "Its form leaves a lasting rearrangement of the film.", "r²SCAN": 0.39, "LAK": 0.35, "HSE06": 0.37}, {"member": "cell 8, site 98, Zn 41 (3 O and 1 H)", "r²SCAN": 0.36, "LAK": 0.36, "HSE06": 0.36}], "agreement": {"margin": 0.05, "all methods": {"on_each_member's_sign": {"agree": 8, "disagree": 0, "too_close_to_tell": 2}, "on_each_pair's_order": {"agree": 42, "disagree": 0, "too_close_to_tell": 3}}, "LAK against r²SCAN": {"on_each_member's_sign": {"agree": 8, "disagree": 0, "too_close_to_tell": 2}, "on_each_pair's_order": {"agree": 42, "disagree": 0, "too_close_to_tell": 3}, "mean_difference": -0.024, "mean_absolute_difference_as_percent_of_the_mean_size": 7.3, "mean_absolute_difference_in_changes_between_members_as_percent_of_their_mean_size": 7.8}, "HSE06 against r²SCAN": {"on_each_member's_sign": {"agree": 8, "disagree": 0, "too_close_to_tell": 2}, "on_each_pair's_order": {"agree": 42, "disagree": 0, "too_close_to_tell": 3}, "mean_difference": -0.005, "mean_absolute_difference_as_percent_of_the_mean_size": 3.4, "mean_absolute_difference_in_changes_between_members_as_percent_of_their_mean_size": 5.9}}}, {"quantity": "the Zn 2p shift of the nearest metal to an H on metal at charge −1 (with two electrons trapped on metals), with the hole, in eV", "methods_and_checks": ["Plane-wave PAW DFT in VASP 6.6.1, with the potentials In_d, Ga_d_GW, Zn, O and H, at 450 eV, in a periodic amorphous cell of about 72 metal atoms, made self-consistent at the one k-point (¼, ¼, ¼). Each run begins with a rough one in PBEsol, which in a charged cell gives a BRMIX warning, as it starts from neutral atoms. Every run is a single point at a structure that r²SCAN relaxed in our DFT code, in a cell that a learned potential had quenched. A defect's structure is a minimum from a search about one site. It needn't be the lowest there, nor its charge the stable one. The cell has one defect for about 100 O, and a uniform background cancels any charge. Its O are matched to the perfect film's by the least movement, which also names any vacant site, and a distance from the defect is from the nearest of that site and its H. r²SCAN and LAK are meta-GGAs, and HSE06 is a screened hybrid. A shift is a core electron's binding energy, as XPS sees it, less its element's mean in the perfect cell. An initial-state shift has no hole, and is that of the depth of r²SCAN's 1s level, for the metals too. A shift with the hole comes from the cost in total energy of taking an electron from one atom's O 1s, In 3d, Ga 2p or Zn 2p shell and out of the cell, while the valence electrons relax, without spin, and the atoms and the other core electrons are held. That cost less the 1s level's depth is set against its mean over eight O, or two atoms of that metal, drawn at random from the perfect cell, and the difference is added to the initial-state shift. A defect's cell is aligned with the perfect one on the levels of the half of the atoms that lie furthest from the defect. The atoms described are any hydroxyl's O, the nearest metal to any H on metal and, where electrons are trapped, the nearby metal or pair of metals whose spheres gain most s electrons in r²SCAN. Beside an H, those must also match the metals that hold the electrons in our DFT code. If that leaves no O or no metal, the most changed one is added, which is that within 4 Å whose 1s level the defect moves most, up or down. In, Ga and Zn count as bonded to O within 2.65, 2.35 and 2.5 Å, and to H within 2.45, 2.2 and 2.25, and H to O within 1.3. An initial-state shift can have the wrong sign beside a defect: in our first 450 or so defects, r²SCAN's hole added 0.4 to 1.0 eV at a hydroxyl, and took 0.3 to 1.0 eV from a metal with trapped electrons, 0.2 ± 0.1 from a hydride's metal and 0.1 ± 0.2 from an O beside a vacancy. Beside a charged defect that was alone, with no free carriers, the shifts would be roughly 0.2 eV higher for each positive charge and lower for each negative one, which can be 100% of them, and that isn't added. The few drawn atoms leave the zero of the shifts with a hole unsure by about 0.04 eV, or 8% of a shift of 0.5 eV. In five defects' cells, a cutoff of 600 eV or four k-points moved r²SCAN's shifts by at most 0.01 eV, or 2% of their mean size. Between gases, such shifts were within about 5% of those of PySCF with all electrons, though each metal had only two or three gases. No larger cell was tried, and no second code has repeated a film. Against hydroxyls' measured O 1s shifts in eight crystalline hydroxides and oxyhydroxides, r²SCAN's were 14% (0.16 eV) off on average, mostly too small, which passes our bar of 25%. LAK's and HSE06's were 12% off. In amorphous InGaZnO₄, ZnGa₂O₄ and ZnAl₂O₄, seven separations of O 1s from a metal's line, less the same in that metal's own oxide, were 92% (0.23 eV) off in r²SCAN, which misses that bar, though the sources themselves scatter by 0.1 to 0.3 eV. The shifts of metal–metal bonds in GaSe and InSe had the right sign and were 33% too small, but are too few for a test. No shift at a vacancy or a hydride was checked."], "members": [{"member": "cell 1, site 110, Zn 57 (3 O and 1 H)", "note": "Its form is of a sort that in HSE06 is almost never as stable as charge +1, except in Ga-rich films with no In.", "r²SCAN": 0.55, "LAK": 0.56, "HSE06": 0.53}, {"member": "cell 1, site 151, Zn 45 (3 O and 1 H)", "note": "Its form lies over another that a wider search found at its site. Its form is of a sort that in HSE06 is almost never as stable as charge +1, except in Ga-rich films with no In.", "r²SCAN": -0.26, "LAK": -0.25, "HSE06": -0.3}, {"member": "cell 1, site 151, from a later search, Zn 56 (3 O and 1 H)", "note": "Its form is of a sort that in HSE06 is almost never as stable as charge +1, except in Ga-rich films with no In.", "r²SCAN": -0.17, "LAK": -0.2, "HSE06": -0.22}, {"member": "cell 2, site 115, from a later search, Zn 41 (3 O and 1 H)", "note": "Its form is of a sort that in HSE06 is almost never as stable as charge +1, except in Ga-rich films with no In.", "r²SCAN": 0.34, "LAK": 0.32, "HSE06": 0.35}, {"member": "cell 2, site 98, Zn 51 (3 O and 1 H)", "note": "Its form lies over another that a wider search found at its site. Its form is of a sort that in HSE06 is almost never as stable as charge +1, except in Ga-rich films with no In.", "r²SCAN": -0.48, "LAK": -0.55, "HSE06": -0.49}, {"member": "cell 3, site 128, Zn 44 (3 O and 1 H)", "note": "Its form lies over another that a wider search found at its site. Its form is of a sort that in HSE06 is almost never as stable as charge +1, except in Ga-rich films with no In.", "r²SCAN": -0.21, "LAK": -0.25, "HSE06": -0.26}, {"member": "cell 4, site 106, Zn 38 (3 O and 1 H)", "note": "Its form is of a sort that in HSE06 is almost never as stable as charge +1, except in Ga-rich films with no In.", "r²SCAN": 0.33, "LAK": 0.3, "HSE06": 0.28}, {"member": "cell 6, site 107, Zn 53 (3 O and 1 H)", "note": "Its form leaves a lasting rearrangement of the film. Its form is of a sort that in HSE06 is almost never as stable as charge +1, except in Ga-rich films with no In.", "r²SCAN": 0.18, "LAK": 0.15, "HSE06": 0.14}, {"member": "cell 6, site 135, Zn 46 (3 O and 1 H)", "note": "Its form is shallow in r²SCAN, and may ionise in a larger cell. Its form lies over another that a wider search found at its site. Its form is of a sort that in HSE06 is almost never as stable as charge +1, except in Ga-rich films with no In.", "r²SCAN": -0.11, "LAK": -0.18, "HSE06": -0.2}, {"member": "cell 7, site 82, Zn 52 (4 O and 1 H)", "note": "Its form is of a sort that in HSE06 is almost never as stable as charge +1, except in Ga-rich films with no In.", "r²SCAN": -0.16, "LAK": -0.18, "HSE06": -0.22}, {"member": "cell 8, site 98, Zn 65 (3 O and 1 H)", "note": "Its form is of a sort that in HSE06 is almost never as stable as charge +1, except in Ga-rich films with no In. Its form relaxes to another structure in HSE06.", "r²SCAN": -0.16, "LAK": -0.17, "HSE06": -0.21}], "agreement": {"margin": 0.05, "all methods": {"on_each_member's_sign": {"agree": 11, "disagree": 0}, "on_each_pair's_order": {"agree": 43, "disagree": 0, "too_close_to_tell": 12}}, "LAK against r²SCAN": {"on_each_member's_sign": {"agree": 11, "disagree": 0}, "on_each_pair's_order": {"agree": 43, "disagree": 0, "too_close_to_tell": 12}, "mean_difference": -0.0273, "mean_absolute_difference_as_percent_of_the_mean_size": 11.5, "mean_absolute_difference_in_changes_between_members_as_percent_of_their_mean_size": 8.5}, "HSE06 against r²SCAN": {"on_each_member's_sign": {"agree": 11, "disagree": 0}, "on_each_pair's_order": {"agree": 44, "disagree": 0, "too_close_to_tell": 11}, "mean_difference": -0.0409, "mean_absolute_difference_as_percent_of_the_mean_size": 15.9, "mean_absolute_difference_in_changes_between_members_as_percent_of_their_mean_size": 8.3}}}, {"quantity": "the Ga 2p shift of the nearest metal to an H on metal at charge −1 (with two electrons trapped on metals), with the hole, in eV", "methods_and_checks": ["Plane-wave PAW DFT in VASP 6.6.1, with the potentials In_d, Ga_d_GW, Zn, O and H, at 450 eV, in a periodic amorphous cell of about 72 metal atoms, made self-consistent at the one k-point (¼, ¼, ¼). Each run begins with a rough one in PBEsol, which in a charged cell gives a BRMIX warning, as it starts from neutral atoms. Every run is a single point at a structure that r²SCAN relaxed in our DFT code, in a cell that a learned potential had quenched. A defect's structure is a minimum from a search about one site. It needn't be the lowest there, nor its charge the stable one. The cell has one defect for about 100 O, and a uniform background cancels any charge. Its O are matched to the perfect film's by the least movement, which also names any vacant site, and a distance from the defect is from the nearest of that site and its H. r²SCAN and LAK are meta-GGAs, and HSE06 is a screened hybrid. A shift is a core electron's binding energy, as XPS sees it, less its element's mean in the perfect cell. An initial-state shift has no hole, and is that of the depth of r²SCAN's 1s level, for the metals too. A shift with the hole comes from the cost in total energy of taking an electron from one atom's O 1s, In 3d, Ga 2p or Zn 2p shell and out of the cell, while the valence electrons relax, without spin, and the atoms and the other core electrons are held. That cost less the 1s level's depth is set against its mean over eight O, or two atoms of that metal, drawn at random from the perfect cell, and the difference is added to the initial-state shift. A defect's cell is aligned with the perfect one on the levels of the half of the atoms that lie furthest from the defect. The atoms described are any hydroxyl's O, the nearest metal to any H on metal and, where electrons are trapped, the nearby metal or pair of metals whose spheres gain most s electrons in r²SCAN. Beside an H, those must also match the metals that hold the electrons in our DFT code. If that leaves no O or no metal, the most changed one is added, which is that within 4 Å whose 1s level the defect moves most, up or down. In, Ga and Zn count as bonded to O within 2.65, 2.35 and 2.5 Å, and to H within 2.45, 2.2 and 2.25, and H to O within 1.3. An initial-state shift can have the wrong sign beside a defect: in our first 450 or so defects, r²SCAN's hole added 0.4 to 1.0 eV at a hydroxyl, and took 0.3 to 1.0 eV from a metal with trapped electrons, 0.2 ± 0.1 from a hydride's metal and 0.1 ± 0.2 from an O beside a vacancy. Beside a charged defect that was alone, with no free carriers, the shifts would be roughly 0.2 eV higher for each positive charge and lower for each negative one, which can be 100% of them, and that isn't added. The few drawn atoms leave the zero of the shifts with a hole unsure by about 0.04 eV, or 8% of a shift of 0.5 eV. In five defects' cells, a cutoff of 600 eV or four k-points moved r²SCAN's shifts by at most 0.01 eV, or 2% of their mean size. Between gases, such shifts were within about 5% of those of PySCF with all electrons, though each metal had only two or three gases. No larger cell was tried, and no second code has repeated a film. Against hydroxyls' measured O 1s shifts in eight crystalline hydroxides and oxyhydroxides, r²SCAN's were 14% (0.16 eV) off on average, mostly too small, which passes our bar of 25%. LAK's and HSE06's were 12% off. In amorphous InGaZnO₄, ZnGa₂O₄ and ZnAl₂O₄, seven separations of O 1s from a metal's line, less the same in that metal's own oxide, were 92% (0.23 eV) off in r²SCAN, which misses that bar, though the sources themselves scatter by 0.1 to 0.3 eV. The shifts of metal–metal bonds in GaSe and InSe had the right sign and were 33% too small, but are too few for a test. No shift at a vacancy or a hydride was checked."], "members": [{"member": "cell 1, site 138, Ga 23 (3 O and 1 H)", "note": "Its form lies over another that a wider search found at its site. Its form is of a sort that in HSE06 is almost never as stable as charge +1, except in Ga-rich films with no In.", "r²SCAN": 0.16, "LAK": 0.16, "HSE06": 0.17}, {"member": "cell 2, site 102, Ga 24 (3 O and 1 H)", "note": "Its form is of a sort that in HSE06 is almost never as stable as charge +1, except in Ga-rich films with no In.", "r²SCAN": -0.06, "LAK": -0.1, "HSE06": -0.08}, {"member": "cell 2, site 115, Ga 32 (3 O and 1 H)", "note": "Its form lies over another that a wider search found at its site. Its form is of a sort that in HSE06 is almost never as stable as charge +1, except in Ga-rich films with no In.", "r²SCAN": -0.21, "LAK": -0.24, "HSE06": -0.24}, {"member": "cell 2, site 98, from a later search, Ga 35 (3 O and 1 H)", "note": "Its form is shallow in r²SCAN, and may ionise in a larger cell. Its form lies over another that a wider search found at its site. Its form is of a sort that in HSE06 is almost never as stable as charge +1, except in Ga-rich films with no In.", "r²SCAN": -0.18, "LAK": -0.21, "HSE06": -0.21}, {"member": "cell 3, site 78, Ga 19 (3 O and 1 H)", "note": "Its form is shallow in r²SCAN, and may ionise in a larger cell. Its form is of a sort that in HSE06 is almost never as stable as charge +1, except in Ga-rich films with no In.", "r²SCAN": 0.24, "LAK": 0.19, "HSE06": 0.25}, {"member": "cell 3, site 89, Ga 14 (3 O and 1 H)", "note": "Its form leaves a lasting rearrangement of the film. Its form lies over another that a wider search found at its site. Its form is of a sort that in HSE06 is almost never as stable as charge +1, except in Ga-rich films with no In.", "r²SCAN": 0.54, "LAK": 0.55, "HSE06": 0.56}, {"member": "cell 4, site 72, Ga 13 (4 O and 1 H)", "note": "Its form leaves a lasting rearrangement of the film. Its form is of a sort that in HSE06 is almost never as stable as charge +1, except in Ga-rich films with no In.", "r²SCAN": -0.1, "LAK": -0.1, "HSE06": -0.13}, {"member": "cell 5, site 101, Ga 35 (3 O and 1 H)", "note": "Its form is of a sort that in HSE06 is almost never as stable as charge +1, except in Ga-rich films with no In.", "r²SCAN": -0.22, "LAK": -0.19, "HSE06": -0.25}, {"member": "cell 5, site 79, Ga 15 (3 O and 1 H)", "note": "Its form is of a sort that in HSE06 is almost never as stable as charge +1, except in Ga-rich films with no In.", "r²SCAN": -0.33, "LAK": -0.32, "HSE06": -0.36}, {"member": "cell 6, site 89, Ga 6 (3 O and 1 H)", "note": "Its form is of a sort that in HSE06 is almost never as stable as charge +1, except in Ga-rich films with no In.", "r²SCAN": -0.15, "LAK": -0.14, "HSE06": -0.17}, {"member": "cell 8, site 138, Ga 24 (3 O and 1 H)", "note": "Its form is of a sort that in HSE06 is almost never as stable as charge +1, except in Ga-rich films with no In.", "r²SCAN": -0.39, "LAK": -0.38, "HSE06": -0.45}, {"member": "cell 8, site 152, Ga 19 (3 O and 1 H)", "note": "Its form is of a sort that in HSE06 is almost never as stable as charge +1, except in Ga-rich films with no In.", "r²SCAN": -0.59, "LAK": -0.59, "HSE06": -0.64}], "agreement": {"margin": 0.05, "all methods": {"on_each_member's_sign": {"agree": 12, "disagree": 0}, "on_each_pair's_order": {"agree": 57, "disagree": 0, "too_close_to_tell": 9}}, "LAK against r²SCAN": {"on_each_member's_sign": {"agree": 12, "disagree": 0}, "on_each_pair's_order": {"agree": 57, "disagree": 0, "too_close_to_tell": 9}, "mean_difference": -0.00667, "mean_absolute_difference_as_percent_of_the_mean_size": 6.9, "mean_absolute_difference_in_changes_between_members_as_percent_of_their_mean_size": 8.1}, "HSE06 against r²SCAN": {"on_each_member's_sign": {"agree": 12, "disagree": 0}, "on_each_pair's_order": {"agree": 60, "disagree": 0, "too_close_to_tell": 6}, "mean_difference": -0.0217, "mean_absolute_difference_as_percent_of_the_mean_size": 10.7, "mean_absolute_difference_in_changes_between_members_as_percent_of_their_mean_size": 7.8}}}, {"quantity": "the Ga 2p shift of the nearest metal to an H on metal at charge +1, with the hole, in eV", "methods_and_checks": ["Plane-wave PAW DFT in VASP 6.6.1, with the potentials In_d, Ga_d_GW, Zn, O and H, at 450 eV, in a periodic amorphous cell of about 72 metal atoms, made self-consistent at the one k-point (¼, ¼, ¼). Each run begins with a rough one in PBEsol, which in a charged cell gives a BRMIX warning, as it starts from neutral atoms. Every run is a single point at a structure that r²SCAN relaxed in our DFT code, in a cell that a learned potential had quenched. A defect's structure is a minimum from a search about one site. It needn't be the lowest there, nor its charge the stable one. The cell has one defect for about 100 O, and a uniform background cancels any charge. Its O are matched to the perfect film's by the least movement, which also names any vacant site, and a distance from the defect is from the nearest of that site and its H. r²SCAN and LAK are meta-GGAs, and HSE06 is a screened hybrid. A shift is a core electron's binding energy, as XPS sees it, less its element's mean in the perfect cell. An initial-state shift has no hole, and is that of the depth of r²SCAN's 1s level, for the metals too. A shift with the hole comes from the cost in total energy of taking an electron from one atom's O 1s, In 3d, Ga 2p or Zn 2p shell and out of the cell, while the valence electrons relax, without spin, and the atoms and the other core electrons are held. That cost less the 1s level's depth is set against its mean over eight O, or two atoms of that metal, drawn at random from the perfect cell, and the difference is added to the initial-state shift. A defect's cell is aligned with the perfect one on the levels of the half of the atoms that lie furthest from the defect. The atoms described are any hydroxyl's O, the nearest metal to any H on metal and, where electrons are trapped, the nearby metal or pair of metals whose spheres gain most s electrons in r²SCAN. Beside an H, those must also match the metals that hold the electrons in our DFT code. If that leaves no O or no metal, the most changed one is added, which is that within 4 Å whose 1s level the defect moves most, up or down. In, Ga and Zn count as bonded to O within 2.65, 2.35 and 2.5 Å, and to H within 2.45, 2.2 and 2.25, and H to O within 1.3. An initial-state shift can have the wrong sign beside a defect: in our first 450 or so defects, r²SCAN's hole added 0.4 to 1.0 eV at a hydroxyl, and took 0.3 to 1.0 eV from a metal with trapped electrons, 0.2 ± 0.1 from a hydride's metal and 0.1 ± 0.2 from an O beside a vacancy. Beside a charged defect that was alone, with no free carriers, the shifts would be roughly 0.2 eV higher for each positive charge and lower for each negative one, which can be 100% of them, and that isn't added. The few drawn atoms leave the zero of the shifts with a hole unsure by about 0.04 eV, or 8% of a shift of 0.5 eV. In five defects' cells, a cutoff of 600 eV or four k-points moved r²SCAN's shifts by at most 0.01 eV, or 2% of their mean size. Between gases, such shifts were within about 5% of those of PySCF with all electrons, though each metal had only two or three gases. No larger cell was tried, and no second code has repeated a film. Against hydroxyls' measured O 1s shifts in eight crystalline hydroxides and oxyhydroxides, r²SCAN's were 14% (0.16 eV) off on average, mostly too small, which passes our bar of 25%. LAK's and HSE06's were 12% off. In amorphous InGaZnO₄, ZnGa₂O₄ and ZnAl₂O₄, seven separations of O 1s from a metal's line, less the same in that metal's own oxide, were 92% (0.23 eV) off in r²SCAN, which misses that bar, though the sources themselves scatter by 0.1 to 0.3 eV. The shifts of metal–metal bonds in GaSe and InSe had the right sign and were 33% too small, but are too few for a test. No shift at a vacancy or a hydride was checked."], "members": [{"member": "cell 1, site 151, Ga 15 (3 O and 1 H)", "r²SCAN": 0.03, "LAK": 0.01, "HSE06": 0.05}, {"member": "cell 2, site 102, Ga 23 (3 O and 1 H)", "r²SCAN": 0.5, "LAK": 0.48, "HSE06": 0.52}, {"member": "cell 3, site 78, Ga 19 (3 O and 1 H)", "r²SCAN": 0.51, "LAK": 0.47, "HSE06": 0.55}, {"member": "cell 3, site 89, Ga 14 (3 O and 1 H)", "r²SCAN": 0.56, "LAK": 0.56, "HSE06": 0.58}, {"member": "cell 4, site 148, Ga 21 (3 O and 1 H)", "r²SCAN": 0.23, "LAK": 0.22, "HSE06": 0.22}, {"member": "cell 4, site 72, Ga 19 (3 O and 1 H)", "r²SCAN": -0.15, "LAK": -0.18, "HSE06": -0.17}, {"member": "cell 5, site 101, Ga 26 (3 O and 1 H)", "r²SCAN": 0.4, "LAK": 0.4, "HSE06": 0.44}, {"member": "cell 5, site 148, Ga 4 (3 O and 1 H)", "r²SCAN": 0.43, "LAK": 0.46, "HSE06": 0.44}, {"member": "cell 5, site 79, Ga 32 (3 O and 1 H)", "r²SCAN": -0.18, "LAK": -0.18, "HSE06": -0.22}, {"member": "cell 6, site 107, Ga 17 (3 O and 1 H)", "r²SCAN": 0.11, "LAK": 0.12, "HSE06": 0.11}, {"member": "cell 6, site 89, Ga 13 (3 O and 1 H)", "r²SCAN": 0.37, "LAK": 0.4, "HSE06": 0.4}, {"member": "cell 7, site 116, Ga 8 (4 O and 1 H)", "r²SCAN": 0.27, "LAK": 0.3, "HSE06": 0.27}, {"member": "cell 8, site 138, Ga 0 (3 O and 1 H)", "r²SCAN": 0.09, "LAK": 0.12, "HSE06": 0.08}, {"member": "cell 8, site 152, Ga 28 (3 O and 1 H)", "r²SCAN": 0.25, "LAK": 0.23, "HSE06": 0.25}], "agreement": {"margin": 0.05, "all methods": {"on_each_member's_sign": {"agree": 13, "disagree": 0, "too_close_to_tell": 1}, "on_each_pair's_order": {"agree": 78, "disagree": 0, "too_close_to_tell": 13}}, "LAK against r²SCAN": {"on_each_member's_sign": {"agree": 13, "disagree": 0, "too_close_to_tell": 1}, "on_each_pair's_order": {"agree": 80, "disagree": 0, "too_close_to_tell": 11}, "mean_difference": -0.000714, "mean_absolute_difference_as_percent_of_the_mean_size": 6.6, "mean_absolute_difference_in_changes_between_members_as_percent_of_their_mean_size": 10.0}, "HSE06 against r²SCAN": {"on_each_member's_sign": {"agree": 13, "disagree": 0, "too_close_to_tell": 1}, "on_each_pair's_order": {"agree": 80, "disagree": 0, "too_close_to_tell": 11}, "mean_difference": 0.00714, "mean_absolute_difference_as_percent_of_the_mean_size": 6.4, "mean_absolute_difference_in_changes_between_members_as_percent_of_their_mean_size": 9.6}}}]}